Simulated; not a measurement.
{"material": "Cd in W at 550 K", "family": "solutes at the grain boundaries of liners, plugs and other chip metals", "design": {"metal": "W", "solute": "Cd", "kelvin": 550}, "subject": "A solute's segregation to high-angle grain boundaries of a metal", "method": "The DFT code: r²SCAN with PAW at 420 eV and Gaussian smearing of 0.2 eV, extrapolated to none, with spin where the host is Co, and a starting spin on solutes that may keep one. One solute lies in a crystal of 96 to 128 atoms, or at one of three high-angle boundaries in a periodic bicrystal of 80 to 112. The learned potential PET-OMat (or PET-MAD, for Ti, and for O and F in Co, Mo and W) picks up to four sites at each, and DFT relaxes them. The boundaries' widths, the harmonic vibrations and the thermal expansion come from such a potential. White and Coghlan's isotherm combines the sites. Each energy is corrected, from DFT's stress, for the strain that the cell would release if the grain could swell or the boundary widen. The boundary's stiffness is the potential's.", "check_against_measurements": {"summary": "No usable free energy of one solute was found measured in any of these metals, so the checks are on others. On fourteen pairs in Cu, Ni, Al, Pt and Nb, the change between two solutes was 0.28 eV off, against 0.46 for predicting no change, and on ten in Fe it was 0.55 against 0.35, mostly since P and S were 1.1 and 0.7 eV too strong, with nearly every large change in the right direction. The measured values were about 0.6 of ours, so the error grows with the strength. Four pairs in hcp metals were checked, which is too few for a verdict. Ca and Y in Mg (−0.37 and −0.25 eV) were near the −0.32 and −0.27 that we derived from single boundaries' profiles (Mouhib 2024, whose own value from the peak is about −0.16, and Robson 2016). Co and Cr in Zr were too strong by 1.2 and 0.5 eV, against tracer diffusion's −0.07 and 0 (Corvalán Moya 2007), and the cause is unchecked. In an as-grown Ru film, which needn't be at equilibrium, one impurity that segregates in our calculation wasn't enriched at the boundaries (Wang and co-workers). Nothing checks the deepest site or the added volume, and the clean boundaries' energies, which the reports print, failed a check against hot metals, by threefold in W and Mo.", "properties": {"free energy of segregation to the boundaries": {"bar": "unchecked", "least_change_taken_as_resolved": "0.7 eV"}}, "failed": {"a clean boundary's energy": "an error in a change of 0.60 in the logarithm, against a bar of 0.30 and 0.50 for predicting no change"}}, "limits": "Three ordered boundaries stand for a polycrystal's. The sites fill independently, so solutes neither attract nor repel one another, beyond their own images 5 to 10 Å away. Whether the solute would dissolve or precipitate isn't tested. A site is set aside if the boundary rebuilds around it and stays so without the solute. In the small cell one grain can slide about 1 Å towards a solute. Such sites are kept, and their number is rough. A solute with no preference comes out near −0.05 eV, since the sites that are counted can make several monolayers. The boundaries in Ti, hcp Co and Au include twins or other boundaries of low energy, since some that are more general rebuild in the potential. r²SCAN in the DFT code gives hcp Co a fault of −75 mJ/m², against a measured 27 (Korner 1983), and magnetises Pd, which is held nonmagnetic here. The causes are unchecked. A solute with spin starts from one state in each cell, and no lower one is sought. In test cells of non-magnetic metals, of which only Cu's had a grain boundary, other starts lowered none by more than 0.13 eV, except Co in Au (0.7 eV). At the twist boundaries of Ti and hcp Co, the k-mesh lacks some of the cell's symmetry along its long axis, which the DFT code may warn of. The effect wasn't measured.", "values": [{"property": "volume that one dissolved atom adds", "value": 2.62, "unit": "Å³"}, {"property": "free energy of segregation to the boundaries", "value": -1.394, "unit": "eV"}, {"property": "segregation energy at the deepest site that was calculated", "value": -1.623, "unit": "eV"}], "free_energy_of_segregation_eV_by_kelvin": {"400": -1.428, "500": -1.406, "600": -1.383, "700": -1.36, "800": -1.337, "900": -1.315}, "report": "W is bcc here, with a = 3.169 Å and a bulk modulus of 320 GPa.\nIn the grain, Cd (in place of one W, 14 neighbours at 2.80–3.14 Å and the next at 4.49) changes the volume by +2.62 Å³, or +16% of one W atom's. The learned potential PET-OMat relaxed that cell, and r²SCAN relaxed it further.\nThe energy to move one Cd from the grain to each site, without vibrations, so that a negative one attracts it. The learned potential PET-OMat picked and first relaxed these sites, and r²SCAN in the DFT code relaxed them further wherever its forces asked for that. A site's number names a place in that clean boundary, and is the same for every solute in this metal. Its count can take in other sites that are nearly alike.\n  Σ3(111) tilt, clean 2.58 J/m² at 0 K:\n    -1.41 eV, counted as 5.7 sites/nm² (in place of one W, 0.0 Å from site 3, 14 neighbours at 2.92–3.26 Å and the next at 4.48)\n    -0.95 eV, counted as 11.5 sites/nm² (in place of one W, 0.4 Å from site 2, 10 neighbours at 2.72–3.15 Å and the next at 3.40)\n    -0.38 eV, counted as 11.5 sites/nm² (in place of one W, 0.1 Å from site 1, with like sites only 2.49 Å apart, 11 neighbours at 2.54–3.01 Å and the next at 4.19)\n  Σ5(310) tilt, clean 2.38 J/m² at 0 K:\n    -0.77 eV, counted as 6.3 sites/nm² (in place of one W, 0.2 Å from site 2, 14 neighbours at 2.72–3.41 Å and the next at 4.14)\n    -0.70 eV, counted as 12.6 sites/nm² (in place of one W, 0.1 Å from site 1, with like sites only 2.57 Å apart, 13 neighbours at 2.63–3.49 Å and the next at 4.02)\n    -0.44 eV, counted as 12.6 sites/nm² (in place of one W, 0.1 Å from site 3, 13 neighbours at 2.74–3.22 Å and the next at 4.04)\n  Σ5(210) tilt, clean 2.93 J/m² at 0 K:\n    -1.62 eV, counted as 4.5 sites/nm² (in place of one W, 0.1 Å from site 1, 12 neighbours at 2.63–3.31 Å and the next at 3.89)\n    -1.60 eV, counted as 4.5 sites/nm² (in place of one W, 0.0 Å from site 4, 12 neighbours at 2.64–3.31 Å and the next at 3.98)\n    -1.55 eV, counted as 4.5 sites/nm² (in place of one W, 0.3 Å from site 10, with like sites only 2.83 Å apart, 14 neighbours at 2.78–3.46 Å and the next at 4.25)\n    Sites set aside, since the metal stayed rebuilt in the potential once the solute was gone: 1.\nTo the three boundaries together, at 550 K and a quarter of a monolayer, the free energy of segregation is -1.39 eV. It would be -1.48 without the vibrations and thermal expansion, which are the learned potential's, on the structures that it relaxed.", "cells": [{"cell": "clean grain", "k_mesh": [6, 6, 6], "energy_eV": -1330853.9643856292, "stress_GPa": [[0.0317, 0.0, -0.0], [0.0, 0.0317, 0.0], [-0.0, 0.0, 0.0317]], "total_site_moment_bohr_magnetons": 0.0, "start_made_by": "the ideal lattice", "start_angstrom": {"symbols": ["W", "W", "W", "W", "W", "W", "W", "W", "W", "W", "W", "W", "W", "W", "W", "W", "W", "W", "W", "W", "W", "W", "W", "W", "W", "W", "W", "W", "W", "W", "W", "W", "W", "W", "W", "W", "W", "W", "W", "W", "W", "W", "W", "W", "W", "W", "W", "W", "W", "W", "W", "W", "W", "W", "W", "W", "W", "W", "W", "W", "W", "W", "W", "W", "W", "W", "W", "W", "W", "W", "W", "W", "W", "W", "W", "W", "W", "W", "W", "W", "W", "W", "W", "W", "W", "W", "W", "W", "W", "W", "W", "W", "W", "W", "W", "W", "W", "W", "W", "W", "W", "W", "W", "W", "W", "W", "W", "W", "W", "W", "W", "W", "W", "W", "W", "W", "W", "W", "W", "W", "W", "W", "W", "W", "W", "W", "W", "W"], "cell": [[12.6752, 0.0, 0.0], [0.0, 12.6752, 0.0], [0.0, 0.0, 12.6752]], "positions": [[0.0, 0.0, 0.0], [1.5844, 1.5844, 1.5844], [0.0, 0.0, 3.1688], [1.5844, 1.5844, 4.7532], [0.0, 0.0, 6.3376], [1.5844, 1.5844, 7.922], [0.0, 0.0, 9.5064], [1.5844, 1.5844, 11.0908], [0.0, 3.1688, 0.0], [1.5844, 4.7532, 1.5844], [0.0, 3.1688, 3.1688], [1.5844, 4.7532, 4.7532], [0.0, 3.1688, 6.3376], [1.5844, 4.7532, 7.922], [0.0, 3.1688, 9.5064], [1.5844, 4.7532, 11.0908], [0.0, 6.3376, 0.0], [1.5844, 7.922, 1.5844], [0.0, 6.3376, 3.1688], [1.5844, 7.922, 4.7532], [0.0, 6.3376, 6.3376], [1.5844, 7.922, 7.922], [0.0, 6.3376, 9.5064], [1.5844, 7.922, 11.0908], [0.0, 9.5064, 0.0], [1.5844, 11.0908, 1.5844], [0.0, 9.5064, 3.1688], [1.5844, 11.0908, 4.7532], [0.0, 9.5064, 6.3376], [1.5844, 11.0908, 7.922], [0.0, 9.5064, 9.5064], [1.5844, 11.0908, 11.0908], [3.1688, 0.0, 0.0], [4.7532, 1.5844, 1.5844], [3.1688, 0.0, 3.1688], [4.7532, 1.5844, 4.7532], [3.1688, 0.0, 6.3376], [4.7532, 1.5844, 7.922], [3.1688, 0.0, 9.5064], [4.7532, 1.5844, 11.0908], [3.1688, 3.1688, 0.0], [4.7532, 4.7532, 1.5844], [3.1688, 3.1688, 3.1688], [4.7532, 4.7532, 4.7532], [3.1688, 3.1688, 6.3376], [4.7532, 4.7532, 7.922], [3.1688, 3.1688, 9.5064], [4.7532, 4.7532, 11.0908], [3.1688, 6.3376, 0.0], [4.7532, 7.922, 1.5844], [3.1688, 6.3376, 3.1688], [4.7532, 7.922, 4.7532], [3.1688, 6.3376, 6.3376], [4.7532, 7.922, 7.922], [3.1688, 6.3376, 9.5064], [4.7532, 7.922, 11.0908], [3.1688, 9.5064, 0.0], [4.7532, 11.0908, 1.5844], [3.1688, 9.5064, 3.1688], [4.7532, 11.0908, 4.7532], [3.1688, 9.5064, 6.3376], [4.7532, 11.0908, 7.922], [3.1688, 9.5064, 9.5064], [4.7532, 11.0908, 11.0908], [6.3376, 0.0, 0.0], [7.922, 1.5844, 1.5844], [6.3376, 0.0, 3.1688], [7.922, 1.5844, 4.7532], [6.3376, 0.0, 6.3376], [7.922, 1.5844, 7.922], [6.3376, 0.0, 9.5064], [7.922, 1.5844, 11.0908], [6.3376, 3.1688, 0.0], [7.922, 4.7532, 1.5844], [6.3376, 3.1688, 3.1688], [7.922, 4.7532, 4.7532], [6.3376, 3.1688, 6.3376], [7.922, 4.7532, 7.922], [6.3376, 3.1688, 9.5064], [7.922, 4.7532, 11.0908], [6.3376, 6.3376, 0.0], [7.922, 7.922, 1.5844], [6.3376, 6.3376, 3.1688], [7.922, 7.922, 4.7532], [6.3376, 6.3376, 6.3376], [7.922, 7.922, 7.922], [6.3376, 6.3376, 9.5064], [7.922, 7.922, 11.0908], [6.3376, 9.5064, 0.0], [7.922, 11.0908, 1.5844], [6.3376, 9.5064, 3.1688], [7.922, 11.0908, 4.7532], [6.3376, 9.5064, 6.3376], [7.922, 11.0908, 7.922], [6.3376, 9.5064, 9.5064], [7.922, 11.0908, 11.0908], [9.5064, 0.0, 0.0], [11.0908, 1.5844, 1.5844], [9.5064, 0.0, 3.1688], [11.0908, 1.5844, 4.7532], [9.5064, 0.0, 6.3376], [11.0908, 1.5844, 7.922], [9.5064, 0.0, 9.5064], [11.0908, 1.5844, 11.0908], [9.5064, 3.1688, 0.0], [11.0908, 4.7532, 1.5844], [9.5064, 3.1688, 3.1688], [11.0908, 4.7532, 4.7532], [9.5064, 3.1688, 6.3376], [11.0908, 4.7532, 7.922], [9.5064, 3.1688, 9.5064], [11.0908, 4.7532, 11.0908], [9.5064, 6.3376, 0.0], [11.0908, 7.922, 1.5844], [9.5064, 6.3376, 3.1688], [11.0908, 7.922, 4.7532], [9.5064, 6.3376, 6.3376], [11.0908, 7.922, 7.922], [9.5064, 6.3376, 9.5064], [11.0908, 7.922, 11.0908], [9.5064, 9.5064, 0.0], [11.0908, 11.0908, 1.5844], [9.5064, 9.5064, 3.1688], [11.0908, 11.0908, 4.7532], [9.5064, 9.5064, 6.3376], [11.0908, 11.0908, 7.922], [9.5064, 9.5064, 9.5064], [11.0908, 11.0908, 11.0908]]}, "relaxed_by_dft_angstrom": {"symbols": ["W", "W", "W", "W", "W", "W", "W", "W", "W", "W", "W", "W", "W", "W", "W", "W", "W", "W", "W", "W", "W", "W", "W", "W", "W", "W", "W", "W", "W", "W", "W", "W", "W", "W", "W", "W", "W", "W", "W", "W", "W", "W", "W", "W", "W", "W", "W", "W", "W", "W", "W", "W", "W", "W", "W", "W", "W", "W", "W", "W", "W", "W", "W", "W", "W", "W", "W", "W", "W", "W", "W", "W", "W", "W", "W", "W", "W", "W", "W", "W", "W", "W", "W", "W", "W", "W", "W", "W", "W", "W", "W", "W", "W", "W", "W", "W", "W", "W", "W", "W", "W", "W", "W", "W", "W", "W", "W", "W", "W", "W", "W", "W", "W", "W", "W", "W", "W", "W", "W", "W", "W", "W", "W", "W", "W", "W", "W", "W"], "cell": [[12.6752, 0.0, 0.0], [0.0, 12.6752, 0.0], [0.0, 0.0, 12.6752]], "positions": [[-0.0, -0.0, -0.0], [1.5844, 1.5844, 1.5844], [-0.0, -0.0, 3.1688], [1.5844, 1.5844, 4.7532], [-0.0, -0.0, 6.3376], [1.5844, 1.5844, 7.922], [-0.0, -0.0, 9.5064], [1.5844, 1.5844, 11.0908], [-0.0, 3.1688, -0.0], [1.5844, 4.7532, 1.5844], [-0.0, 3.1688, 3.1688], [1.5844, 4.7532, 4.7532], [-0.0, 3.1688, 6.3376], [1.5844, 4.7532, 7.922], [-0.0, 3.1688, 9.5064], [1.5844, 4.7532, 11.0908], [-0.0, 6.3376, -0.0], [1.5844, 7.922, 1.5844], [-0.0, 6.3376, 3.1688], [1.5844, 7.922, 4.7532], [-0.0, 6.3376, 6.3376], [1.5844, 7.922, 7.922], [-0.0, 6.3376, 9.5064], [1.5844, 7.922, 11.0908], [-0.0, 9.5064, -0.0], [1.5844, 11.0908, 1.5844], [-0.0, 9.5064, 3.1688], [1.5844, 11.0908, 4.7532], [-0.0, 9.5064, 6.3376], [1.5844, 11.0908, 7.922], [-0.0, 9.5064, 9.5064], [1.5844, 11.0908, 11.0908], [3.1688, -0.0, -0.0], [4.7532, 1.5844, 1.5844], [3.1688, -0.0, 3.1688], [4.7532, 1.5844, 4.7532], [3.1688, -0.0, 6.3376], [4.7532, 1.5844, 7.922], [3.1688, -0.0, 9.5064], [4.7532, 1.5844, 11.0908], [3.1688, 3.1688, -0.0], [4.7532, 4.7532, 1.5844], [3.1688, 3.1688, 3.1688], [4.7532, 4.7532, 4.7532], [3.1688, 3.1688, 6.3376], [4.7532, 4.7532, 7.922], [3.1688, 3.1688, 9.5064], [4.7532, 4.7532, 11.0908], [3.1688, 6.3376, -0.0], [4.7532, 7.922, 1.5844], [3.1688, 6.3376, 3.1688], [4.7532, 7.922, 4.7532], [3.1688, 6.3376, 6.3376], [4.7532, 7.922, 7.922], [3.1688, 6.3376, 9.5064], [4.7532, 7.922, 11.0908], [3.1688, 9.5064, -0.0], [4.7532, 11.0908, 1.5844], [3.1688, 9.5064, 3.1688], [4.7532, 11.0908, 4.7532], [3.1688, 9.5064, 6.3376], [4.7532, 11.0908, 7.922], [3.1688, 9.5064, 9.5064], [4.7532, 11.0908, 11.0908], [6.3376, -0.0, -0.0], [7.922, 1.5844, 1.5844], [6.3376, -0.0, 3.1688], [7.922, 1.5844, 4.7532], [6.3376, -0.0, 6.3376], [7.922, 1.5844, 7.922], [6.3376, -0.0, 9.5064], [7.922, 1.5844, 11.0908], [6.3376, 3.1688, -0.0], [7.922, 4.7532, 1.5844], [6.3376, 3.1688, 3.1688], [7.922, 4.7532, 4.7532], [6.3376, 3.1688, 6.3376], [7.922, 4.7532, 7.922], [6.3376, 3.1688, 9.5064], [7.922, 4.7532, 11.0908], [6.3376, 6.3376, -0.0], [7.922, 7.922, 1.5844], [6.3376, 6.3376, 3.1688], [7.922, 7.922, 4.7532], [6.3376, 6.3376, 6.3376], [7.922, 7.922, 7.922], [6.3376, 6.3376, 9.5064], [7.922, 7.922, 11.0908], [6.3376, 9.5064, -0.0], [7.922, 11.0908, 1.5844], [6.3376, 9.5064, 3.1688], [7.922, 11.0908, 4.7532], [6.3376, 9.5064, 6.3376], [7.922, 11.0908, 7.922], [6.3376, 9.5064, 9.5064], [7.922, 11.0908, 11.0908], [9.5064, -0.0, -0.0], [11.0908, 1.5844, 1.5844], [9.5064, -0.0, 3.1688], [11.0908, 1.5844, 4.7532], [9.5064, -0.0, 6.3376], [11.0908, 1.5844, 7.922], [9.5064, -0.0, 9.5064], [11.0908, 1.5844, 11.0908], [9.5064, 3.1688, -0.0], [11.0908, 4.7532, 1.5844], [9.5064, 3.1688, 3.1688], [11.0908, 4.7532, 4.7532], [9.5064, 3.1688, 6.3376], [11.0908, 4.7532, 7.922], [9.5064, 3.1688, 9.5064], [11.0908, 4.7532, 11.0908], [9.5064, 6.3376, -0.0], [11.0908, 7.922, 1.5844], [9.5064, 6.3376, 3.1688], [11.0908, 7.922, 4.7532], [9.5064, 6.3376, 6.3376], [11.0908, 7.922, 7.922], [9.5064, 6.3376, 9.5064], [11.0908, 7.922, 11.0908], [9.5064, 9.5064, -0.0], [11.0908, 11.0908, 1.5844], [9.5064, 9.5064, 3.1688], [11.0908, 11.0908, 4.7532], [9.5064, 9.5064, 6.3376], [11.0908, 11.0908, 7.922], [9.5064, 9.5064, 9.5064], [11.0908, 11.0908, 11.0908]]}}, {"cell": "grain with one Cd", "site": "in place of one W, 14 neighbours at 2.80–3.14 Å and the next at 4.49", "energy_from_the_grain_eV": 0.0, "k_mesh": [6, 6, 6], "energy_eV": -1328722.5076405539, "stress_GPa": [[-0.3798, -0.0, -0.0], [-0.0, -0.3798, -0.0], [-0.0, -0.0, -0.3798]], "total_site_moment_bohr_magnetons": 0.0, "start_made_by": "relaxation in the learned potential PET-OMat", "start_angstrom": {"symbols": ["Cd", "W", "W", "W", "W", "W", "W", "W", "W", "W", "W", "W", "W", "W", "W", "W", "W", "W", "W", "W", "W", "W", "W", "W", "W", "W", "W", "W", "W", "W", "W", "W", "W", "W", "W", "W", "W", "W", "W", "W", "W", "W", "W", "W", "W", "W", "W", "W", "W", "W", "W", "W", "W", "W", "W", "W", "W", "W", "W", "W", "W", "W", "W", "W", "W", "W", "W", "W", "W", "W", "W", "W", "W", "W", "W", "W", "W", "W", "W", "W", "W", "W", "W", "W", "W", "W", "W", "W", "W", "W", "W", "W", "W", "W", "W", "W", "W", "W", "W", "W", "W", "W", "W", "W", "W", "W", "W", "W", "W", "W", "W", "W", "W", "W", "W", "W", "W", "W", "W", "W", "W", "W", "W", "W", "W", "W", "W", "W"], "cell": [[12.6752, 0.0, 0.0], [0.0, 12.6752, 0.0], [0.0, 0.0, 12.6752]], "positions": [[0.000457, 0.001355, 0.004553], [1.616674, 1.617573, 1.62077], [0.000457, 0.001355, 3.15564], [1.584992, 1.58589, 4.764193], [0.000457, 0.001355, 6.342153], [1.584992, 1.58589, 7.920113], [0.000457, 0.001355, 9.528665], [1.616674, 1.617573, 11.063536], [0.000457, 3.152443, 0.004553], [1.584992, 4.760996, 1.589088], [0.000457, 3.173776, 3.176973], [1.584587, 4.754565, 4.757762], [0.000457, 3.168973, 6.342153], [1.584587, 4.754565, 7.926544], [0.000457, 3.173776, 9.507332], [1.584992, 4.760996, 11.095218], [0.000457, 6.338955, 0.004553], [1.584992, 7.916915, 1.589088], [0.000457, 6.338955, 3.172171], [1.584587, 7.923346, 4.757762], [0.000457, 6.338955, 6.342153], [1.584587, 7.923346, 7.926544], [0.000457, 6.338955, 9.512135], [1.584992, 7.916915, 11.095218], [0.000457, 9.525468, 0.004553], [1.616674, 11.060338, 1.62077], [0.000457, 9.504135, 3.176973], [1.584992, 11.09202, 4.764193], [0.000457, 9.508938, 6.342153], [1.584992, 11.09202, 7.920113], [0.000457, 9.504135, 9.507332], [1.616674, 11.060338, 11.063536], [3.151545, 0.001355, 0.004553], [4.760097, 1.58589, 1.589088], [3.172878, 0.001355, 3.176973], [4.753666, 1.585485, 4.757762], [3.168075, 0.001355, 6.342153], [4.753666, 1.585485, 7.926544], [3.172878, 0.001355, 9.507332], [4.760097, 1.58589, 11.095218], [3.172878, 3.173776, 0.004553], [4.753666, 4.754565, 1.588683], [3.172826, 3.173724, 3.176922], [4.754766, 4.755664, 4.758861], [3.169442, 3.17034, 6.342153], [4.754766, 4.755664, 7.925445], [3.172826, 3.173724, 9.507384], [4.753666, 4.754565, 11.095623], [3.168075, 6.338955, 0.004553], [4.753666, 7.923346, 1.588683], [3.169442, 6.338955, 3.173538], [4.754766, 7.922247, 4.758861], [3.170875, 6.338955, 6.342153], [4.754766, 7.922247, 7.925445], [3.169442, 6.338955, 9.510768], [4.753666, 7.923346, 11.095623], [3.172878, 9.504135, 0.004553], [4.760097, 11.09202, 1.589088], [3.172826, 9.504187, 3.176922], [4.753666, 11.092426, 4.757762], [3.169442, 9.507571, 6.342153], [4.753666, 11.092426, 7.926544], [3.172826, 9.504187, 9.507384], [4.760097, 11.09202, 11.095218], [6.338057, 0.001355, 0.004553], [7.916017, 1.58589, 1.589088], [6.338057, 0.001355, 3.172171], [7.922448, 1.585485, 4.757762], [6.338057, 0.001355, 6.342153], [7.922448, 1.585485, 7.926544], [6.338057, 0.001355, 9.512135], [7.916017, 1.58589, 11.095218], [6.338057, 3.168973, 0.004553], [7.922448, 4.754565, 1.588683], [6.338057, 3.17034, 3.173538], [7.921349, 4.755664, 4.758861], [6.338057, 3.171773, 6.342153], [7.921349, 4.755664, 7.925445], [6.338057, 3.17034, 9.510768], [7.922448, 4.754565, 11.095623], [6.338057, 6.338955, 0.004553], [7.922448, 7.923346, 1.588683], [6.338057, 6.338955, 3.174971], [7.921349, 7.922247, 4.758861], [6.338057, 6.338955, 6.342153], [7.921349, 7.922247, 7.925445], [6.338057, 6.338955, 9.509335], [7.922448, 7.923346, 11.095623], [6.338057, 9.508938, 0.004553], [7.916017, 11.09202, 1.589088], [6.338057, 9.507571, 3.173538], [7.922448, 11.092426, 4.757762], [6.338057, 9.506137, 6.342153], [7.922448, 11.092426, 7.926544], [6.338057, 9.507571, 9.510768], [7.916017, 11.09202, 11.095218], [9.52457, 0.001355, 0.004553], [11.05944, 1.617573, 1.62077], [9.503237, 0.001355, 3.176973], [11.091122, 1.58589, 4.764193], [9.50804, 0.001355, 6.342153], [11.091122, 1.58589, 7.920113], [9.503237, 0.001355, 9.507332], [11.05944, 1.617573, 11.063536], [9.503237, 3.173776, 0.004553], [11.091122, 4.760996, 1.589088], [9.503289, 3.173724, 3.176922], [11.091527, 4.754565, 4.757762], [9.506672, 3.17034, 6.342153], [11.091527, 4.754565, 7.926544], [9.503289, 3.173724, 9.507384], [11.091122, 4.760996, 11.095218], [9.50804, 6.338955, 0.004553], [11.091122, 7.916915, 1.589088], [9.506672, 6.338955, 3.173538], [11.091527, 7.923346, 4.757762], [9.505239, 6.338955, 6.342153], [11.091527, 7.923346, 7.926544], [9.506672, 6.338955, 9.510768], [11.091122, 7.916915, 11.095218], [9.503237, 9.504135, 0.004553], [11.05944, 11.060338, 1.62077], [9.503289, 9.504187, 3.176922], [11.091122, 11.09202, 4.764193], [9.506672, 9.507571, 6.342153], [11.091122, 11.09202, 7.920113], [9.503289, 9.504187, 9.507384], [11.05944, 11.060338, 11.063536]]}, "relaxed_by_dft_angstrom": {"symbols": ["Cd", "W", "W", "W", "W", "W", "W", "W", "W", "W", "W", "W", "W", "W", "W", "W", "W", "W", "W", "W", "W", "W", "W", "W", "W", "W", "W", "W", "W", "W", "W", "W", "W", "W", "W", "W", "W", "W", "W", "W", "W", "W", "W", "W", "W", "W", "W", "W", "W", "W", "W", "W", "W", "W", "W", "W", "W", "W", "W", "W", "W", "W", "W", "W", "W", "W", "W", "W", "W", "W", "W", "W", "W", "W", "W", "W", "W", "W", "W", "W", "W", "W", "W", "W", "W", "W", "W", "W", "W", "W", "W", "W", "W", "W", "W", "W", "W", "W", "W", "W", "W", "W", "W", "W", "W", "W", "W", "W", "W", "W", "W", "W", "W", "W", "W", "W", "W", "W", "W", "W", "W", "W", "W", "W", "W", "W", "W", "W"], "cell": [[12.6752, 0.0, 0.0], [0.0, 12.6752, 0.0], [0.0, 0.0, 12.6752]], "positions": [[0.000457, 0.001355, 0.004553], [1.619217, 1.620115, 1.623313], [0.000457, 0.001355, 3.148889], [1.585254, 1.586153, 4.765067], [0.000457, 0.001355, 6.342153], [1.585254, 1.586153, 7.919239], [0.000457, 0.001355, 9.535417], [1.619217, 1.620115, 11.060993], [0.000457, 3.145692, 0.004553], [1.585254, 4.761869, 1.58935], [0.000457, 3.176833, 3.180031], [1.58467, 4.754989, 4.758187], [0.000457, 3.169939, 6.342153], [1.58467, 4.754989, 7.926119], [0.000457, 3.176833, 9.504275], [1.585254, 4.761869, 11.094956], [0.000457, 6.338955, 0.004553], [1.585254, 7.916042, 1.58935], [0.000457, 6.338955, 3.173137], [1.58467, 7.922921, 4.758187], [0.000457, 6.338955, 6.342153], [1.58467, 7.922921, 7.926119], [0.000457, 6.338955, 9.511169], [1.585254, 7.916042, 11.094956], [0.000457, 9.532219, 0.004553], [1.619217, 11.057795, 1.623313], [0.000457, 9.501077, 3.180031], [1.585254, 11.091758, 4.765067], [0.000457, 9.507971, 6.342153], [1.585254, 11.091758, 7.919239], [0.000457, 9.501077, 9.504275], [1.619217, 11.057795, 11.060993], [3.144793, 0.001355, 0.004553], [4.760971, 1.586153, 1.58935], [3.175935, 0.001355, 3.180031], [4.754091, 1.585569, 4.758187], [3.169041, 0.001355, 6.342153], [4.754091, 1.585569, 7.926119], [3.175935, 0.001355, 9.504275], [4.760971, 1.586153, 11.094956], [3.175935, 3.176833, 0.004553], [4.754091, 4.754989, 1.588766], [3.173057, 3.173955, 3.177153], [4.754539, 4.755437, 4.758635], [3.169543, 3.170441, 6.342153], [4.754539, 4.755437, 7.925671], [3.173057, 3.173955, 9.507153], [4.754091, 4.754989, 11.09554], [3.169041, 6.338955, 0.004553], [4.754091, 7.922921, 1.588766], [3.169543, 6.338955, 3.173639], [4.754539, 7.922474, 4.758635], [3.172396, 6.338955, 6.342153], [4.754539, 7.922474, 7.925671], [3.169543, 6.338955, 9.510667], [4.754091, 7.922921, 11.09554], [3.175935, 9.501077, 0.004553], [4.760971, 11.091758, 1.58935], [3.173057, 9.503956, 3.177153], [4.754091, 11.092342, 4.758187], [3.169543, 9.507469, 6.342153], [4.754091, 11.092342, 7.926119], [3.173057, 9.503956, 9.507153], [4.760971, 11.091758, 11.094956], [6.338057, 0.001355, 0.004553], [7.915144, 1.586153, 1.58935], [6.338057, 0.001355, 3.173137], [7.922023, 1.585569, 4.758187], [6.338057, 0.001355, 6.342153], [7.922023, 1.585569, 7.926119], [6.338057, 0.001355, 9.511169], [7.915144, 1.586153, 11.094956], [6.338057, 3.169939, 0.004553], [7.922023, 4.754989, 1.588766], [6.338057, 3.170441, 3.173639], [7.921575, 4.755437, 4.758635], [6.338057, 3.173294, 6.342153], [7.921575, 4.755437, 7.925671], [6.338057, 3.170441, 9.510667], [7.922023, 4.754989, 11.09554], [6.338057, 6.338955, 0.004553], [7.922023, 7.922921, 1.588766], [6.338057, 6.338955, 3.176492], [7.921575, 7.922474, 4.758635], [6.338057, 6.338955, 6.342153], [7.921575, 7.922474, 7.925671], [6.338057, 6.338955, 9.507814], [7.922023, 7.922921, 11.09554], [6.338057, 9.507971, 0.004553], [7.915144, 11.091758, 1.58935], [6.338057, 9.507469, 3.173639], [7.922023, 11.092342, 4.758187], [6.338057, 9.504616, 6.342153], [7.922023, 11.092342, 7.926119], [6.338057, 9.507469, 9.510667], [7.915144, 11.091758, 11.094956], [9.531321, 0.001355, 0.004553], [11.056897, 1.620115, 1.623313], [9.500179, 0.001355, 3.180031], [11.09086, 1.586153, 4.765067], [9.507073, 0.001355, 6.342153], [11.09086, 1.586153, 7.919239], [9.500179, 0.001355, 9.504275], [11.056897, 1.620115, 11.060993], [9.500179, 3.176833, 0.004553], [11.09086, 4.761869, 1.58935], [9.503057, 3.173955, 3.177153], [11.091444, 4.754989, 4.758187], [9.506571, 3.170441, 6.342153], [11.091444, 4.754989, 7.926119], [9.503057, 3.173955, 9.507153], [11.09086, 4.761869, 11.094956], [9.507073, 6.338955, 0.004553], [11.09086, 7.916042, 1.58935], [9.506571, 6.338955, 3.173639], [11.091444, 7.922921, 4.758187], [9.503718, 6.338955, 6.342153], [11.091444, 7.922921, 7.926119], [9.506571, 6.338955, 9.510667], [11.09086, 7.916042, 11.094956], [9.500179, 9.501077, 0.004553], [11.056897, 11.057795, 1.623313], [9.503057, 9.503956, 3.177153], [11.09086, 11.091758, 4.765067], [9.506571, 9.507469, 6.342153], [11.09086, 11.091758, 7.919239], [9.503057, 9.503956, 9.507153], [11.056897, 11.057795, 11.060993]]}}, {"cell": "clean Σ3(111) tilt boundary", "k_mesh": [5, 5, 2], "energy_eV": -998118.0298213629, "stress_GPa": [[3.2011, 0.0045, -0.0], [0.0045, 3.2063, 0.0], [-0.0, 0.0, 0.6049]], "total_site_moment_bohr_magnetons": 0.0, "start_made_by": "relaxation in the learned potential PET-OMat", "start_angstrom": {"symbols": ["W", "W", "W", "W", "W", "W", "W", "W", "W", "W", "W", "W", "W", "W", "W", "W", "W", "W", "W", "W", "W", "W", "W", "W", "W", "W", "W", "W", "W", "W", "W", "W", "W", "W", "W", "W", "W", "W", "W", "W", "W", "W", "W", "W", "W", "W", "W", "W", "W", "W", "W", "W", "W", "W", "W", "W", "W", "W", "W", "W", "W", "W", "W", "W", "W", "W", "W", "W", "W", "W", "W", "W", "W", "W", "W", "W", "W", "W", "W", "W", "W", "W", "W", "W", "W", "W", "W", "W", "W", "W", "W", "W", "W", "W", "W", "W"], "cell": [[8.96272, -0.0, -0.0], [4.48136, 7.761943, -0.0], [-2.24068, 1.293657, 22.683283]], "positions": [[3.373783, 1.951391, 17.48035], [5.614534, 3.245007, 18.725477], [7.855053, 4.538757, 19.48855], [3.374066, 1.951228, 20.377689], [5.614447, 3.245057, 21.345914], [7.854928, 4.538829, 22.229298], [1.132801, 0.657908, 0.478503], [3.373283, 1.95168, 1.361887], [5.613664, 3.245509, 2.330112], [1.132676, 0.65798, 3.219251], [3.373195, 1.95173, 3.982324], [5.613946, 3.245346, 5.227451], [5.614208, 3.245195, 16.236951], [3.373164, 4.539063, 15.473301], [3.37325, 1.951699, 14.583852], [5.613972, 3.245331, 13.614098], [3.37338, 4.538938, 12.741907], [3.373524, 1.95154, 11.819066], [5.614205, 3.245197, 10.888735], [1.132989, 0.657799, 9.965894], [3.373757, 1.951406, 9.093703], [5.614479, 3.245039, 8.123949], [1.133206, 0.657674, 7.2345], [3.373521, 1.951542, 6.47085], [5.614463, 5.832362, 17.48035], [7.855214, 7.125979, 18.725477], [10.095733, 8.419729, 19.48855], [5.614745, 5.832199, 20.377689], [7.855127, 7.126029, 21.345914], [10.095608, 8.419801, 22.229298], [3.373481, 4.538879, 0.478503], [5.613963, 5.832651, 1.361887], [7.854344, 7.126481, 2.330112], [3.373356, 4.538952, 3.219251], [5.613875, 5.832702, 3.982324], [7.854626, 7.126318, 5.227451], [7.854888, 7.126167, 16.236951], [5.613844, 8.420034, 15.473301], [5.61393, 5.83267, 14.583852], [7.854652, 7.126303, 13.614098], [5.61406, 8.419909, 12.741907], [5.614204, 5.832512, 11.819066], [7.854885, 7.126169, 10.888735], [3.373669, 4.538771, 9.965894], [5.614437, 5.832377, 9.093703], [7.855159, 7.12601, 8.123949], [3.373886, 4.538646, 7.2345], [5.614201, 5.832514, 6.47085], [-1.107577, 1.951391, 17.48035], [1.133174, 3.245007, 18.725477], [3.373693, 4.538757, 19.48855], [-1.107294, 1.951228, 20.377689], [1.133087, 3.245057, 21.345914], [3.373568, 4.538829, 22.229298], [5.614161, 0.657908, 0.478503], [7.854642, 1.95168, 1.361887], [10.095024, 3.245509, 2.330112], [5.614036, 0.65798, 3.219251], [7.854555, 1.95173, 3.982324], [10.095306, 3.245346, 5.227451], [1.132848, 3.245195, 16.236951], [7.854524, 4.539063, 15.473301], [7.85461, 1.951699, 14.583852], [1.132612, 3.245331, 13.614098], [7.85474, 4.538938, 12.741907], [7.854884, 1.95154, 11.819066], [1.132845, 3.245197, 10.888735], [5.614349, 0.657799, 9.965894], [7.855117, 1.951406, 9.093703], [1.133119, 3.245039, 8.123949], [5.614566, 0.657674, 7.2345], [7.854881, 1.951542, 6.47085], [1.133103, 5.832362, 17.48035], [3.373854, 7.125979, 18.725477], [5.614373, 8.419729, 19.48855], [1.133386, 5.832199, 20.377689], [3.373767, 7.126029, 21.345914], [5.614248, 8.419801, 22.229298], [7.854841, 4.538879, 0.478503], [10.095322, 5.832651, 1.361887], [12.335704, 7.126481, 2.330112], [7.854716, 4.538952, 3.219251], [10.095235, 5.832702, 3.982324], [12.335986, 7.126318, 5.227451], [3.373528, 7.126167, 16.236951], [10.095204, 8.420034, 15.473301], [10.09529, 5.83267, 14.583852], [3.373292, 7.126303, 13.614098], [10.09542, 8.419909, 12.741907], [10.095564, 5.832512, 11.819066], [3.373525, 7.126169, 10.888735], [7.855029, 4.538771, 9.965894], [10.095797, 5.832377, 9.093703], [3.373799, 7.12601, 8.123949], [7.855245, 4.538646, 7.2345], [10.095561, 5.832514, 6.47085]]}, "relaxed_by_dft_angstrom": {"symbols": ["W", "W", "W", "W", "W", "W", "W", "W", "W", "W", "W", "W", "W", "W", "W", "W", "W", "W", "W", "W", "W", "W", "W", "W", "W", "W", "W", "W", "W", "W", "W", "W", "W", "W", "W", "W", "W", "W", "W", "W", "W", "W", "W", "W", "W", "W", "W", "W", "W", "W", "W", "W", "W", "W", "W", "W", "W", "W", "W", "W", "W", "W", "W", "W", "W", "W", "W", "W", "W", "W", "W", "W", "W", "W", "W", "W", "W", "W", "W", "W", "W", "W", "W", "W", "W", "W", "W", "W", "W", "W", "W", "W", "W", "W", "W", "W"], "cell": [[8.96272, 0.0, 0.0], [4.48136, 7.761943, 0.0], [-2.24068, 1.293657, 22.683283]], "positions": [[3.37345, 1.951583, 17.48807], [5.614173, 3.245215, 18.728719], [7.8549, 4.538845, 19.471028], [3.373553, 1.951524, 20.388191], [5.614162, 3.245222, 21.335154], [7.854886, 4.538853, 22.244527], [1.132843, 0.657884, 0.463274], [3.373567, 1.951516, 1.372647], [5.614177, 3.245213, 2.31961], [1.132829, 0.657892, 3.236773], [3.373556, 1.951522, 3.979082], [5.61428, 3.245154, 5.219731], [5.614155, 3.245226, 16.237531], [3.373458, 4.538893, 15.479676], [3.373469, 1.951572, 14.577424], [5.614112, 3.245251, 13.626086], [3.373487, 4.538876, 12.730171], [3.373558, 1.951521, 11.828872], [5.614171, 3.245217, 10.878929], [1.132883, 0.657861, 9.97763], [3.373617, 1.951486, 9.081715], [5.614261, 3.245165, 8.130377], [1.132911, 0.657844, 7.228125], [3.373575, 1.951511, 6.47027], [5.61413, 5.832555, 17.48807], [7.854853, 7.126187, 18.728719], [10.09558, 8.419817, 19.471028], [5.614233, 5.832495, 20.388191], [7.854842, 7.126193, 21.335154], [10.095566, 8.419825, 22.244527], [3.373523, 4.538855, 0.463274], [5.614247, 5.832487, 1.372647], [7.854857, 7.126185, 2.31961], [3.373509, 4.538863, 3.236773], [5.614236, 5.832494, 3.979082], [7.85496, 7.126125, 5.219731], [7.854835, 7.126198, 16.237531], [5.614138, 8.419864, 15.479676], [5.614149, 5.832544, 14.577424], [7.854792, 7.126222, 13.626086], [5.614167, 8.419848, 12.730171], [5.614238, 5.832492, 11.828872], [7.854851, 7.126188, 10.878929], [3.373563, 4.538832, 9.97763], [5.614297, 5.832458, 9.081715], [7.854941, 7.126136, 8.130377], [3.373591, 4.538816, 7.228125], [5.614255, 5.832483, 6.47027], [-1.10791, 1.951583, 17.48807], [1.132813, 3.245215, 18.728719], [3.37354, 4.538845, 19.471028], [-1.107807, 1.951524, 20.388191], [1.132802, 3.245222, 21.335154], [3.373526, 4.538853, 22.244527], [5.614203, 0.657884, 0.463274], [7.854927, 1.951516, 1.372647], [10.095537, 3.245213, 2.31961], [5.614189, 0.657892, 3.236773], [7.854916, 1.951522, 3.979082], [10.09564, 3.245154, 5.219731], [1.132795, 3.245226, 16.237531], [7.854818, 4.538893, 15.479676], [7.854829, 1.951572, 14.577424], [1.132752, 3.245251, 13.626086], [7.854847, 4.538876, 12.730171], [7.854918, 1.951521, 11.828872], [1.132811, 3.245217, 10.878929], [5.614243, 0.657861, 9.97763], [7.854977, 1.951486, 9.081715], [1.132901, 3.245165, 8.130377], [5.614271, 0.657844, 7.228125], [7.854935, 1.951511, 6.47027], [1.13277, 5.832555, 17.48807], [3.373493, 7.126187, 18.728719], [5.61422, 8.419817, 19.471028], [1.132873, 5.832495, 20.388191], [3.373482, 7.126193, 21.335154], [5.614206, 8.419825, 22.244527], [7.854883, 4.538855, 0.463274], [10.095607, 5.832487, 1.372647], [12.336217, 7.126185, 2.31961], [7.854869, 4.538863, 3.236773], [10.095596, 5.832494, 3.979082], [12.33632, 7.126125, 5.219731], [3.373475, 7.126198, 16.237531], [10.095498, 8.419864, 15.479676], [10.095509, 5.832544, 14.577424], [3.373432, 7.126222, 13.626086], [10.095527, 8.419848, 12.730171], [10.095598, 5.832492, 11.828872], [3.373491, 7.126188, 10.878929], [7.854923, 4.538832, 9.97763], [10.095657, 5.832458, 9.081715], [3.373581, 7.126136, 8.130377], [7.854951, 4.538816, 7.228125], [10.095615, 5.832483, 6.47027]]}}, {"cell": "Σ3(111) tilt boundary with one Cd", "site": "in place of one W, 0.0 Å from site 3, 14 neighbours at 2.92–3.26 Å and the next at 4.48", "energy_from_the_grain_eV": -1.412, "k_mesh": [5, 5, 2], "energy_eV": -995987.9880086051, "stress_GPa": [[2.507, 0.0024, -0.0024], [0.0024, 2.5098, 0.0014], [-0.0024, 0.0014, 0.3838]], "total_site_moment_bohr_magnetons": 0.0, "start_made_by": "relaxation in the learned potential PET-OMat", "start_angstrom": {"symbols": ["W", "W", "W", "W", "W", "W", "W", "W", "W", "W", "W", "W", "W", "W", "W", "W", "W", "W", "W", "W", "W", "W", "W", "W", "W", "W", "W", "W", "W", "W", "W", "W", "W", "W", "W", "W", "W", "W", "W", "W", "W", "W", "W", "W", "W", "W", "W", "W", "W", "W", "W", "W", "W", "W", "W", "W", "W", "W", "W", "Cd", "W", "W", "W", "W", "W", "W", "W", "W", "W", "W", "W", "W", "W", "W", "W", "W", "W", "W", "W", "W", "W", "W", "W", "W", "W", "W", "W", "W", "W", "W", "W", "W", "W", "W", "W", "W"], "cell": [[8.96272, 0.0, 0.0], [4.48136, 7.761943, 0.0], [-2.24068, 1.293657, 22.683283]], "positions": [[3.374846, 1.955218, 17.491835], [5.615496, 3.248722, 18.731494], [7.856048, 4.542624, 19.469372], [3.375075, 1.955087, 20.387403], [5.615509, 3.24903, 21.334953], [7.856308, 4.542473, 22.240174], [1.134272, 0.664083, 0.461242], [3.38095, 1.951695, 1.366877], [5.615843, 3.264332, 2.3036], [1.134189, 0.665183, 3.251036], [3.429992, 1.923379, 3.962959], [5.61595, 3.266867, 5.224023], [5.614273, 3.249787, 16.24287], [3.373712, 4.543263, 15.487227], [3.374109, 1.955644, 14.586519], [5.61468, 3.249674, 13.634402], [3.373357, 4.5424, 12.739675], [3.374363, 1.955498, 11.838554], [5.614931, 3.253692, 10.890838], [1.133564, 0.664514, 9.989063], [3.38032, 1.952057, 9.09703], [5.614607, 3.26426, 8.15606], [1.132876, 0.66561, 7.224441], [3.427327, 1.924919, 6.495482], [5.615311, 5.836315, 17.492372], [7.856325, 7.12995, 18.731494], [10.097079, 8.423392, 19.471082], [5.616473, 5.835643, 20.388525], [7.856064, 7.129785, 21.334953], [10.100723, 8.421289, 22.241618], [3.372716, 4.54118, 0.461242], [5.615511, 5.836199, 1.378943], [7.842979, 7.121845, 2.3036], [3.371722, 4.540702, 3.251036], [5.616006, 5.835914, 3.987856], [7.840837, 7.120484, 5.224023], [7.85479, 7.130477, 16.24287], [5.614327, 8.424121, 15.487227], [5.614749, 5.836639, 14.586041], [7.855092, 7.13018, 13.634402], [5.614896, 8.42486, 12.739675], [5.615064, 5.836456, 11.838302], [7.851737, 7.127955, 10.890838], [3.371988, 4.541578, 9.989063], [5.614861, 5.836574, 9.08541], [7.842424, 7.122951, 8.15606], [3.370694, 4.541625, 7.224441], [5.614155, 5.836982, 6.473093], [-1.106517, 1.955013, 17.492361], [1.134432, 3.248722, 18.731698], [3.37476, 4.542969, 19.47103], [-1.106297, 1.955906, 20.388509], [1.133929, 3.249013, 21.335046], [3.374994, 4.546806, 22.241572], [5.615625, 0.661504, 0.455631], [7.849933, 1.951703, 1.366621], [10.097123, 3.248739, 2.301283], [5.615456, 0.661602, 3.236129], [7.802161, 1.923018, 3.962355], [10.097316, 3.248627, 5.22376], [1.132913, 3.249599, 16.242877], [7.854981, 4.54324, 15.487264], [7.855293, 1.955606, 14.586601], [1.13329, 3.249382, 13.63482], [7.856521, 4.542351, 12.739717], [7.855646, 1.95546, 11.838684], [1.133505, 3.249258, 10.891459], [5.61491, 0.661917, 9.993583], [7.849123, 1.952026, 9.097242], [1.133319, 3.249366, 8.157612], [5.614269, 0.662286, 7.235981], [7.801623, 1.925251, 6.495418], [1.134342, 5.836295, 17.492361], [3.374936, 7.129795, 18.731656], [5.615104, 8.42336, 19.47103], [1.133679, 5.835658, 20.388509], [3.374698, 7.129932, 21.335611], [5.611899, 8.421239, 22.241572], [7.858474, 4.541223, 0.461427], [10.096795, 5.843381, 1.366621], [12.351173, 7.121992, 2.303833], [7.859928, 4.540383, 3.251809], [10.09775, 5.899095, 3.962355], [12.353794, 7.120478, 5.224149], [3.373661, 7.130532, 16.242827], [10.095668, 8.424207, 15.487344], [10.096094, 5.836788, 14.586601], [3.374276, 7.130176, 13.634369], [10.096245, 8.423875, 12.740578], [10.096397, 5.836554, 11.838684], [3.378183, 7.127921, 10.8908], [7.857736, 4.541649, 9.989117], [10.096109, 5.84392, 9.097242], [3.386764, 7.122966, 8.156023], [7.857597, 4.541729, 7.224748], [10.095548, 5.898445, 6.495418]]}, "relaxed_by_dft_angstrom": {"symbols": ["W", "W", "W", "W", "W", "W", "W", "W", "W", "W", "W", "W", "W", "W", "W", "W", "W", "W", "W", "W", "W", "W", "W", "W", "W", "W", "W", "W", "W", "W", "W", "W", "W", "W", "W", "W", "W", "W", "W", "W", "W", "W", "W", "W", "W", "W", "W", "W", "W", "W", "W", "W", "W", "W", "W", "W", "W", "W", "W", "Cd", "W", "W", "W", "W", "W", "W", "W", "W", "W", "W", "W", "W", "W", "W", "W", "W", "W", "W", "W", "W", "W", "W", "W", "W", "W", "W", "W", "W", "W", "W", "W", "W", "W", "W", "W", "W"], "cell": [[8.96272, 0.0, 0.0], [4.48136, 7.761943, 0.0], [-2.24068, 1.293657, 22.683283]], "positions": [[3.374409, 1.955471, 17.494085], [5.613485, 3.246929, 18.730538], [7.856052, 4.542621, 19.475351], [3.375209, 1.955009, 20.387705], [5.611216, 3.246323, 21.337587], [7.856402, 4.54242, 22.235791], [1.134357, 0.667216, 0.468705], [3.383073, 1.950469, 1.365119], [5.615542, 3.263893, 2.313535], [1.134212, 0.669769, 3.2538], [3.431764, 1.922357, 3.963493], [5.615139, 3.273474, 5.223997], [5.616059, 3.250669, 16.243127], [3.373827, 4.543423, 15.489182], [3.375155, 1.95504, 14.589706], [5.614541, 3.251357, 13.633097], [3.372193, 4.541677, 12.743356], [3.376902, 1.954031, 11.836557], [5.614678, 3.253894, 10.892382], [1.133357, 0.66792, 9.981375], [3.383405, 1.950277, 9.097355], [5.614786, 3.263844, 8.1472], [1.133484, 0.669901, 7.217277], [3.429657, 1.923573, 6.495534], [5.615052, 5.836463, 17.489718], [7.856871, 7.132587, 18.730538], [10.098803, 8.422398, 19.473477], [5.618088, 5.834711, 20.382192], [7.856261, 7.134856, 21.337587], [10.101684, 8.420734, 22.239784], [3.370044, 4.53954, 0.468705], [5.615519, 5.836194, 1.384794], [7.843209, 7.122325, 2.313535], [3.367761, 4.538389, 3.2538], [5.615385, 5.836271, 3.987174], [7.83471, 7.117883, 5.223997], [7.854919, 7.128489, 16.243127], [5.614246, 8.423942, 15.489182], [5.614103, 5.837011, 14.583596], [7.853564, 7.12946, 13.633097], [5.614941, 8.426229, 12.743356], [5.614812, 5.836602, 11.826655], [7.851436, 7.128072, 10.892382], [3.368935, 4.540054, 9.981375], [5.614712, 5.83666, 9.078439], [7.842873, 7.123003, 8.1472], [3.367283, 4.538954, 7.217277], [5.61501, 5.836488, 6.471854], [-1.107029, 1.955242, 17.493634], [1.136557, 3.247495, 18.730174], [3.375219, 4.544564, 19.472955], [-1.10638, 1.957533, 20.383007], [1.138724, 3.246244, 21.337418], [3.375071, 4.547906, 22.2395], [5.615582, 0.661529, 0.462987], [7.848333, 1.950488, 1.364986], [10.097085, 3.248761, 2.311236], [5.615521, 0.661564, 3.232398], [7.799258, 1.922478, 3.963329], [10.09631, 3.249208, 5.226947], [1.132047, 3.250099, 16.242349], [7.855632, 4.542864, 15.487247], [7.854261, 1.954435, 14.587984], [1.133474, 3.249275, 13.631351], [7.857212, 4.541952, 12.742841], [7.852492, 1.954145, 11.836347], [1.133306, 3.249372, 10.895746], [5.614771, 0.661997, 9.989148], [7.846216, 1.950066, 9.097254], [1.133547, 3.249233, 8.150316], [5.614797, 0.661982, 7.237351], [7.799898, 1.923422, 6.49544], [1.133888, 5.836624, 17.493634], [3.374694, 7.129935, 18.734335], [5.613954, 8.422165, 19.472955], [1.132229, 5.834917, 20.383007], [3.374996, 7.129761, 21.345414], [5.610985, 8.420623, 22.2395], [7.861205, 4.539647, 0.468873], [10.097046, 5.845374, 1.364986], [12.350702, 7.122263, 2.313495], [7.863067, 4.538572, 3.253365], [10.096766, 5.901878, 3.963329], [12.357891, 7.118113, 5.224], [3.374516, 7.130038, 16.246216], [10.096529, 8.42371, 15.488988], [10.096592, 5.838266, 14.587984], [3.375751, 7.129324, 13.633019], [10.095917, 8.424064, 12.74215], [10.095959, 5.839943, 11.836347], [3.378011, 7.12802, 10.892803], [7.860646, 4.539969, 9.981109], [10.096354, 5.847418, 9.097254], [3.386673, 7.123019, 8.147086], [7.862608, 4.538836, 7.217303], [10.096269, 5.900852, 6.49544]]}}, {"cell": "Σ3(111) tilt boundary with one Cd", "site": "in place of one W, 0.4 Å from site 2, 10 neighbours at 2.72–3.15 Å and the next at 3.40", "energy_from_the_grain_eV": -0.952, "k_mesh": [5, 5, 2], "energy_eV": -995987.5267924768, "stress_GPa": [[2.5275, 0.0018, 0.0005], [0.0018, 2.5295, -0.0003], [0.0005, -0.0003, 0.2707]], "total_site_moment_bohr_magnetons": 0.0, "start_made_by": "relaxation in the learned potential PET-OMat", "start_angstrom": {"symbols": ["W", "W", "W", "W", "W", "W", "W", "W", "W", "Cd", "W", "W", "W", "W", "W", "W", "W", "W", "W", "W", "W", "W", "W", "W", "W", "W", "W", "W", "W", "W", "W", "W", "W", "W", "W", "W", "W", "W", "W", "W", "W", "W", "W", "W", "W", "W", "W", "W", "W", "W", "W", "W", "W", "W", "W", "W", "W", "W", "W", "W", "W", "W", "W", "W", "W", "W", "W", "W", "W", "W", "W", "W", "W", "W", "W", "W", "W", "W", "W", "W", "W", "W", "W", "W", "W", "W", "W", "W", "W", "W", "W", "W", "W", "W", "W", "W"], "cell": [[8.96272, 0.0, 0.0], [4.48136, 7.761943, 0.0], [-2.24068, 1.293657, 22.683283]], "positions": [[3.374924, 1.954431, 17.48882], [5.619766, 3.246428, 18.727765], [7.855515, 4.54133, 19.476281], [3.374512, 1.958705, 20.387234], [5.612228, 3.250781, 21.331513], [7.85571, 4.544762, 22.249561], [1.13396, 0.66168, 0.461399], [3.36057, 1.94792, 1.367027], [5.615103, 3.249119, 2.27526], [1.133612, 0.661882, 3.722886], [3.463746, 2.006777, 3.980297], [5.615036, 3.249159, 5.210798], [5.614407, 3.249522, 16.237464], [3.374347, 4.542821, 15.480221], [3.374729, 1.954993, 14.578709], [5.615284, 3.249016, 13.626454], [3.374732, 4.542599, 12.730557], [3.374969, 1.955123, 11.830281], [5.615432, 3.24893, 10.878809], [1.134062, 0.661621, 9.982527], [3.374149, 1.955039, 9.083274], [5.615322, 3.248995, 8.122772], [1.133512, 0.661938, 7.236729], [3.362607, 1.949028, 6.472711], [5.616247, 5.836517, 17.48882], [7.855708, 7.130135, 18.732048], [10.097581, 8.424704, 19.476281], [5.61234, 5.834735, 20.387234], [7.855433, 7.130293, 21.337258], [10.094706, 8.422819, 22.249561], [3.371181, 4.544649, 0.451223], [5.614709, 5.852203, 1.367027], [7.86073, 7.127236, 2.329709], [3.380445, 4.5393, 3.223959], [5.615325, 5.733421, 3.980297], [7.885688, 7.112826, 5.216879], [7.855635, 7.130177, 16.240545], [5.614842, 8.423899, 15.481254], [5.615662, 5.836404, 14.578709], [7.856134, 7.129889, 13.627761], [5.615542, 8.423496, 12.732], [5.61567, 5.836131, 11.830281], [7.856717, 7.129552, 10.879493], [3.376307, 4.54169, 9.977825], [5.615332, 5.836883, 9.083274], [7.857625, 7.129028, 8.133605], [3.377059, 4.541255, 7.228639], [5.614768, 5.849885, 6.472711], [-1.106456, 1.955184, 17.491349], [1.128996, 3.246423, 18.727868], [3.374116, 4.542954, 19.462112], [-1.106896, 1.955439, 20.408689], [1.135924, 3.250741, 21.331463], [3.374473, 4.542747, 22.244357], [5.615219, 0.658193, 0.451175], [7.869528, 1.947528, 1.366906], [10.096311, 3.254659, 2.330899], [5.614896, 0.668891, 3.22361], [7.766238, 2.007162, 3.979634], [10.097113, 3.283246, 5.218292], [1.134036, 3.249661, 16.237692], [7.855597, 4.542686, 15.480949], [7.856003, 1.955335, 14.578195], [1.133899, 3.24924, 13.626875], [7.856189, 4.542572, 12.730762], [7.856186, 1.955231, 11.830273], [1.13413, 3.249584, 10.879221], [5.615453, 0.663334, 9.978038], [7.856463, 1.955069, 9.083023], [1.13375, 3.251011, 8.133664], [5.614636, 0.665627, 7.22856], [7.867236, 1.948851, 6.472442], [1.133488, 5.836582, 17.48876], [3.374385, 7.135551, 18.727868], [5.61355, 8.424645, 19.476479], [1.136482, 5.834852, 20.387292], [3.37411, 7.127392, 21.331463], [5.616756, 8.422794, 22.249785], [7.85897, 4.544483, 0.451175], [10.096689, 5.836305, 1.375014], [12.33227, 7.127455, 2.330899], [7.849544, 4.539414, 3.22361], [10.096233, 5.836568, 3.984349], [12.307914, 7.112465, 5.218292], [3.374101, 7.129567, 16.237692], [10.096448, 8.423955, 15.480949], [10.096415, 5.836463, 14.578696], [3.374398, 7.129897, 13.626875], [10.096844, 8.423501, 12.730762], [10.096832, 5.836221, 11.829588], [3.374215, 7.129524, 10.879221], [7.854634, 4.54171, 9.978038], [10.096569, 5.836373, 9.081621], [3.37279, 7.12914, 8.133664], [7.852239, 4.54127, 7.22856], [10.09574, 5.836852, 6.470771]]}, "relaxed_by_dft_angstrom": {"symbols": ["W", "W", "W", "W", "W", "W", "W", "W", "W", "Cd", "W", "W", "W", "W", "W", "W", "W", "W", "W", "W", "W", "W", "W", "W", "W", "W", "W", "W", "W", "W", "W", "W", "W", "W", "W", "W", "W", "W", "W", "W", "W", "W", "W", "W", "W", "W", "W", "W", "W", "W", "W", "W", "W", "W", "W", "W", "W", "W", "W", "W", "W", "W", "W", "W", "W", "W", "W", "W", "W", "W", "W", "W", "W", "W", "W", "W", "W", "W", "W", "W", "W", "W", "W", "W", "W", "W", "W", "W", "W", "W", "W", "W", "W", "W", "W", "W"], "cell": [[8.96272, 0.0, 0.0], [4.48136, 7.761943, 0.0], [-2.24068, 1.293657, 22.683283]], "positions": [[3.374476, 1.952817, 17.490914], [5.623613, 3.244207, 18.723903], [7.856028, 4.544351, 19.483253], [3.374504, 1.958715, 20.380567], [5.611547, 3.251173, 21.335652], [7.855853, 4.5434, 22.23973], [1.133783, 0.661782, 0.456138], [3.35398, 1.943473, 1.371194], [5.615204, 3.249062, 2.274583], [1.133864, 0.661736, 3.605612], [3.467067, 2.009108, 3.990297], [5.615238, 3.249042, 5.190828], [5.611879, 3.250981, 16.237002], [3.37481, 4.542554, 15.479842], [3.374454, 1.954933, 14.581717], [5.614925, 3.249223, 13.623814], [3.374112, 4.542957, 12.735239], [3.373398, 1.954502, 11.830175], [5.614954, 3.249206, 10.885186], [1.133715, 0.661822, 9.976028], [3.377449, 1.95718, 9.089927], [5.614941, 3.249214, 8.113283], [1.133503, 0.661944, 7.24932], [3.356706, 1.944782, 6.481858], [5.617421, 5.837711, 17.490914], [7.855715, 7.130131, 18.725308], [10.095222, 8.42275, 19.483253], [5.612327, 5.834738, 20.380567], [7.855831, 7.130064, 21.337911], [10.095958, 8.423376, 22.23973], [3.372362, 4.543967, 0.456395], [5.615265, 5.860134, 1.371194], [7.867034, 7.123596, 2.336901], [3.375849, 4.541954, 3.200173], [5.614967, 5.72938, 3.990297], [7.871274, 7.121148, 5.21873], [7.856135, 7.129888, 16.235636], [5.613738, 8.424537, 15.48295], [5.615577, 5.836672, 14.581717], [7.855754, 7.130108, 13.628259], [5.614548, 8.424069, 12.73703], [5.615423, 5.837802, 11.830175], [7.856524, 7.129663, 10.88553], [3.377895, 4.540773, 9.978816], [5.615128, 5.832955, 9.089927], [7.86036, 7.127449, 8.139635], [3.376094, 4.541813, 7.23476], [5.615495, 5.857118, 6.481858], [-1.107083, 1.955547, 17.501236], [1.125224, 3.243866, 18.723896], [3.374327, 4.542833, 19.461142], [-1.106765, 1.955363, 20.396471], [1.137451, 3.251141, 21.335706], [3.374519, 4.542722, 22.24034], [5.615205, 0.659236, 0.45634], [7.876443, 1.943535, 1.370875], [10.096422, 3.261864, 2.336623], [5.615088, 0.663309, 3.200222], [7.763198, 2.008917, 3.989861], [10.096598, 3.267018, 5.21798], [1.137248, 3.25151, 16.236985], [7.855517, 4.541141, 15.48183], [7.855734, 1.955491, 14.584941], [1.133799, 3.249272, 13.626475], [7.855952, 4.542266, 12.735763], [7.856798, 1.954877, 11.830405], [1.133798, 3.25008, 10.886111], [5.615172, 0.665838, 9.978529], [7.852884, 1.957136, 9.09043], [1.134005, 3.254446, 8.139355], [5.615443, 0.663734, 7.23575], [7.873696, 1.945121, 6.481121], [1.131486, 5.837737, 17.490343], [3.374713, 7.140096, 18.723896], [5.616608, 8.42288, 19.483687], [1.136792, 5.834674, 20.380466], [3.374526, 7.125869, 21.335706], [5.615756, 8.423371, 22.239989], [7.858059, 4.543974, 0.45634], [10.096599, 5.836356, 1.35913], [12.326086, 7.123755, 2.336623], [7.854474, 4.542039, 3.200222], [10.096756, 5.836265, 4.003009], [12.32171, 7.121025, 5.21798], [3.374105, 7.125861, 16.236985], [10.097747, 8.424797, 15.48183], [10.095829, 5.8368, 14.58107], [3.374319, 7.129966, 13.626475], [10.09699, 8.423857, 12.735763], [10.096179, 5.836598, 11.829402], [3.373619, 7.129564, 10.886111], [7.852326, 4.540701, 9.978529], [10.096607, 5.836351, 9.095199], [3.369942, 7.127202, 8.139355], [7.854283, 4.541518, 7.23575], [10.096191, 5.836592, 6.487242]]}}, {"cell": "Σ3(111) tilt boundary with one Cd", "site": "in place of one W, 0.1 Å from site 1, with like sites only 2.49 Å apart, 11 neighbours at 2.54–3.01 Å and the next at 4.19", "energy_from_the_grain_eV": -0.382, "k_mesh": [5, 5, 2], "energy_eV": -995986.9568546487, "stress_GPa": [[2.7678, 0.0024, 0.0021], [0.0024, 2.7706, -0.0012], [0.0021, -0.0012, 0.2441]], "total_site_moment_bohr_magnetons": 0.0, "start_made_by": "relaxation in the learned potential PET-OMat", "start_angstrom": {"symbols": ["W", "W", "W", "W", "W", "W", "W", "W", "W", "W", "W", "W", "W", "W", "W", "W", "W", "W", "W", "W", "W", "W", "W", "W", "W", "W", "W", "W", "W", "W", "W", "W", "W", "W", "W", "W", "W", "W", "W", "W", "W", "W", "W", "W", "W", "W", "W", "Cd", "W", "W", "W", "W", "W", "W", "W", "W", "W", "W", "W", "W", "W", "W", "W", "W", "W", "W", "W", "W", "W", "W", "W", "W", "W", "W", "W", "W", "W", "W", "W", "W", "W", "W", "W", "W", "W", "W", "W", "W", "W", "W", "W", "W", "W", "W", "W", "W"], "cell": [[8.96272, 0.0, 0.0], [4.48136, 7.761943, 0.0], [-2.24068, 1.293657, 22.683283]], "positions": [[3.374914, 1.955179, 17.493085], [5.616963, 3.248582, 18.733354], [7.857227, 4.541943, 19.473767], [3.376141, 1.954472, 20.388879], [5.617391, 3.248847, 21.335666], [7.857456, 4.54181, 22.246088], [1.135466, 0.66116, 0.461787], [3.374546, 1.955393, 1.372239], [5.616853, 3.248505, 2.309188], [1.135197, 0.648916, 3.244723], [3.382616, 1.950732, 3.980865], [5.61583, 3.196003, 5.167434], [5.613544, 3.24894, 16.244722], [3.372539, 4.543383, 15.489274], [3.372907, 1.956338, 14.58695], [5.613924, 3.24964, 13.635525], [3.372384, 4.542782, 12.740866], [3.377025, 1.953961, 11.83681], [5.614176, 3.244, 10.896372], [1.132736, 0.665875, 9.988763], [3.383363, 1.950301, 9.095609], [5.613394, 3.267327, 8.124949], [1.131726, 0.726937, 7.256794], [3.367639, 1.95938, 6.473046], [5.615667, 5.836109, 17.495393], [7.857179, 7.12875, 18.733354], [10.097649, 8.423064, 19.472266], [5.616713, 5.835504, 20.391087], [7.857164, 7.128246, 21.335666], [10.099058, 8.42225, 22.244105], [3.375844, 4.541608, 0.461787], [5.616511, 5.835622, 1.369965], [7.85719, 7.128884, 2.309188], [3.386313, 4.547963, 3.244723], [5.617156, 5.83525, 3.971248], [7.902147, 7.156021, 5.167434], [7.855159, 7.131532, 16.244722], [5.613635, 8.425077, 15.489274], [5.61404, 5.837049, 14.594031], [7.854744, 7.130853, 13.635525], [5.614079, 8.425513, 12.740866], [5.614161, 5.836978, 11.856827], [7.859753, 7.133455, 10.896372], [3.370395, 4.541615, 9.988763], [5.613467, 5.837379, 9.172613], [7.839162, 7.122469, 8.124949], [3.317008, 4.511958, 7.256794], [5.613357, 5.837443, 6.519783], [-1.106304, 1.955232, 17.493487], [1.134864, 3.248473, 18.732921], [3.375588, 4.541802, 19.472337], [-1.105247, 1.954395, 20.390989], [1.134241, 3.248833, 21.335456], [3.376013, 4.542854, 22.244256], [5.616846, 0.660799, 0.45358], [7.858857, 1.955503, 1.372203], [10.09823, 3.2481, 2.32551], [5.616763, 0.660848, 3.212689], [7.851279, 1.950657, 3.981024], [10.097029, 3.248794, 5.197861], [1.132293, 3.249958, 16.243727], [7.854753, 4.543372, 15.489288], [7.85496, 1.956361, 14.586999], [1.132533, 3.24982, 13.635047], [7.855839, 4.542745, 12.740789], [7.851358, 1.953901, 11.836845], [1.132669, 3.24974, 10.889041], [5.614083, 0.662395, 9.974725], [7.844223, 1.950311, 9.095677], [1.132114, 3.250062, 8.157814], [5.613815, 0.662548, 7.238238], [7.85942, 1.959817, 6.473295], [1.134259, 5.836002, 17.493487], [3.375963, 7.129203, 18.733643], [5.61653, 8.423226, 19.472337], [1.135513, 5.835504, 20.390989], [3.3758, 7.129296, 21.334966], [5.615831, 8.422333, 22.244256], [7.857719, 4.54166, 0.461796], [10.097966, 5.833753, 1.372203], [12.339323, 7.128834, 2.308785], [7.846635, 4.548058, 3.245039], [10.098372, 5.842739, 3.981024], [12.292101, 7.156097, 5.166995], [3.37191, 7.131543, 16.244599], [10.094938, 8.424629, 15.487978], [10.095274, 5.836699, 14.586999], [3.373144, 7.13083, 13.635823], [10.095491, 8.42431, 12.742988], [10.095603, 5.841047, 11.836845], [3.368475, 7.133526, 10.896372], [7.857594, 4.541732, 9.988535], [10.095144, 5.849021, 9.095677], [3.38784, 7.122345, 8.12464], [7.908637, 4.512262, 7.256663], [10.094511, 5.831108, 6.473295]]}, "relaxed_by_dft_angstrom": {"symbols": ["W", "W", "W", "W", "W", "W", "W", "W", "W", "W", "W", "W", "W", "W", "W", "W", "W", "W", "W", "W", "W", "W", "W", "W", "W", "W", "W", "W", "W", "W", "W", "W", "W", "W", "W", "W", "W", "W", "W", "W", "W", "W", "W", "W", "W", "W", "W", "Cd", "W", "W", "W", "W", "W", "W", "W", "W", "W", "W", "W", "W", "W", "W", "W", "W", "W", "W", "W", "W", "W", "W", "W", "W", "W", "W", "W", "W", "W", "W", "W", "W", "W", "W", "W", "W", "W", "W", "W", "W", "W", "W", "W", "W", "W", "W", "W", "W"], "cell": [[8.96272, 0.0, 0.0], [4.48136, 7.761943, 0.0], [-2.24068, 1.293657, 22.683283]], "positions": [[3.37571, 1.95472, 17.49511], [5.617711, 3.249407, 18.733355], [7.857254, 4.541928, 19.473648], [3.376118, 1.954484, 20.385769], [5.617443, 3.24871, 21.336568], [7.857491, 4.541791, 22.246441], [1.135531, 0.656655, 0.462146], [3.372864, 1.956363, 1.371472], [5.61686, 3.245361, 2.31427], [1.135355, 0.656555, 3.247651], [3.383678, 1.95012, 3.982378], [5.615249, 3.226918, 5.153487], [5.613426, 3.246998, 16.245151], [3.371149, 4.542356, 15.492633], [3.373248, 1.956141, 14.587951], [5.613928, 3.252105, 13.634886], [3.37089, 4.542402, 12.744804], [3.376235, 1.954417, 11.837134], [5.613732, 3.24489, 10.893937], [1.132413, 0.665745, 9.989973], [3.388408, 1.947389, 9.092652], [5.61378, 3.268764, 8.114574], [1.132494, 0.722216, 7.249293], [3.361166, 1.963117, 6.474687], [5.615037, 5.836473, 17.490806], [7.856838, 7.12769, 18.733355], [10.09729, 8.423271, 19.47267], [5.617055, 5.835308, 20.389129], [7.857308, 7.12827, 21.336568], [10.098892, 8.422347, 22.244982], [3.379777, 4.543804, 0.462146], [5.616747, 5.835486, 1.376003], [7.859917, 7.130449, 2.31427], [3.379776, 4.544007, 3.247651], [5.616812, 5.835448, 4.003828], [7.875083, 7.141066, 5.153487], [7.856782, 7.132605, 16.245151], [5.613831, 8.426795, 15.492633], [5.613788, 5.837194, 14.592289], [7.85261, 7.129617, 13.634886], [5.613662, 8.426997, 12.744804], [5.61384, 5.837164, 11.854568], [7.858761, 7.133394, 10.893937], [3.370346, 4.54196, 9.989973], [5.613873, 5.837145, 9.184523], [7.83811, 7.121415, 8.114574], [3.321482, 4.513654, 7.249293], [5.614011, 5.837065, 6.543297], [-1.108182, 1.954684, 17.495656], [1.134144, 3.248888, 18.732154], [3.375915, 4.541181, 19.472475], [-1.105369, 1.954898, 20.389881], [1.13451, 3.248677, 21.336213], [3.375981, 4.542796, 22.244865], [5.616585, 0.66095, 0.458573], [7.860589, 1.956473, 1.37171], [10.098089, 3.248181, 2.314635], [5.616599, 0.660942, 3.211209], [7.849816, 1.949942, 3.982158], [10.09667, 3.249001, 5.209606], [1.133054, 3.249518, 16.243156], [7.856752, 4.542218, 15.492628], [7.85441, 1.956182, 14.58796], [1.132417, 3.249885, 13.636494], [7.856627, 4.54229, 12.744862], [7.851419, 1.954496, 11.837029], [1.132359, 3.249919, 10.890437], [5.613846, 0.662531, 9.961974], [7.839408, 1.947362, 9.092594], [1.132562, 3.249802, 8.171703], [5.613855, 0.662527, 7.212561], [7.866355, 1.96319, 6.474408], [1.133794, 5.837902, 17.495656], [3.37634, 7.128985, 18.733409], [5.617232, 8.423255, 19.472475], [1.135016, 5.835359, 20.389881], [3.375944, 7.129213, 21.338184], [5.615866, 8.422391, 22.244865], [7.853716, 4.543971, 0.462045], [10.097991, 5.831768, 1.37171], [12.336404, 7.130518, 2.31419], [7.853572, 4.544054, 3.248296], [10.098261, 5.844363, 3.982158], [12.318524, 7.140841, 5.152823], [3.371079, 7.132022, 16.245499], [10.095514, 8.424296, 15.485327], [10.095153, 5.837264, 14.58796], [3.375093, 7.129705, 13.634559], [10.095258, 8.424444, 12.743149], [10.095119, 5.840697, 11.837029], [3.368694, 7.1334, 10.893912], [7.857323, 4.541888, 9.989894], [10.095291, 5.854666, 9.092594], [3.389595, 7.121332, 8.114105], [7.906295, 4.513614, 7.249357], [10.095057, 5.823416, 6.474408]]}}, {"cell": "clean Σ5(310) tilt boundary", "k_mesh": [4, 3, 2], "energy_eV": -1122879.6833611936, "stress_GPa": [[5.3505, -0.0, -0.0], [-0.0, 3.3657, -0.0], [-0.0, -0.0, 0.2856]], "total_site_moment_bohr_magnetons": 0.0, "start_made_by": "relaxation in the learned potential PET-OMat", "start_angstrom": {"symbols": ["W", "W", "W", "W", "W", "W", "W", "W", "W", "W", "W", "W", "W", "W", "W", "W", "W", "W", "W", "W", "W", "W", "W", "W", "W", "W", "W", "W", "W", "W", "W", "W", "W", "W", "W", "W", "W", "W", "W", "W", "W", "W", "W", "W", "W", "W", "W", "W", "W", "W", "W", "W", "W", "W", "W", "W", "W", "W", "W", "W", "W", "W", "W", "W", "W", "W", "W", "W", "W", "W", "W", "W", "W", "W", "W", "W", "W", "W", "W", "W", "W", "W", "W", "W", "W", "W", "W", "W", "W", "W", "W", "W", "W", "W", "W", "W", "W", "W", "W", "W", "W", "W", "W", "W", "W", "W", "W", "W"], "cell": [[9.5064, 0.0, 0.0], [0.0, 10.020625, -0.0], [0.0, 0.0, 18.675206]], "positions": [[2.373036, 4.049415, 14.532093], [3.667235, 2.016267, 15.774028], [3.725442, 5.015273, 16.673245], [2.123932, 3.023642, 17.701114], [0.545757, 0.999343, 0.038928], [3.714557, 4.023416, 1.012449], [2.123932, 1.999118, 2.02547], [2.141042, 5.017799, 3.053339], [3.667235, 3.006492, 3.952556], [1.078836, 2.016267, 13.290159], [2.605029, 0.00496, 12.390942], [2.622139, 3.023642, 11.363073], [1.031514, 0.999343, 10.350052], [8.953514, 9.033728, 9.376531], [2.622139, 1.999118, 8.363511], [1.020629, 0.007487, 7.335642], [1.078836, 3.006492, 6.436425], [2.373036, 0.973344, 5.19449], [3.957436, 9.059728, 14.532093], [5.251635, 7.02658, 15.774028], [5.309842, 0.00496, 16.673245], [3.708332, 8.033954, 17.701114], [2.130157, 6.009656, 0.038928], [5.298957, 9.033728, 1.012449], [3.708332, 7.00943, 2.02547], [3.725442, 0.007487, 3.053339], [5.251635, 8.016805, 3.952556], [2.663236, 7.02658, 13.290159], [4.189429, 5.015273, 12.390942], [4.206539, 8.033954, 11.363073], [2.615914, 6.009656, 10.350052], [1.031514, 4.023416, 9.376531], [4.206539, 7.00943, 8.363511], [2.605029, 5.017799, 7.335642], [2.663236, 8.016805, 6.436425], [3.957436, 5.983657, 5.19449], [5.541836, 4.049415, 14.532093], [6.836035, 2.016267, 15.774028], [6.894242, 5.015273, 16.673245], [5.292732, 3.023642, 17.701114], [3.714557, 0.999343, 0.038928], [6.883357, 4.023416, 1.012449], [5.292732, 1.999118, 2.02547], [5.309842, 5.017799, 3.053339], [6.836035, 3.006492, 3.952556], [4.247636, 2.016267, 13.290159], [5.773829, 0.00496, 12.390942], [5.790939, 3.023642, 11.363073], [4.200314, 0.999343, 10.350052], [2.615914, 9.033728, 9.376531], [5.790939, 1.999118, 8.363511], [4.189429, 0.007487, 7.335642], [4.247636, 3.006492, 6.436425], [5.541836, 0.973344, 5.19449], [7.126236, 9.059728, 14.532093], [8.420435, 7.02658, 15.774028], [8.478642, 0.00496, 16.673245], [6.877132, 8.033954, 17.701114], [5.298957, 6.009656, 0.038928], [8.467757, 9.033728, 1.012449], [6.877132, 7.00943, 2.02547], [6.894242, 0.007487, 3.053339], [8.420435, 8.016805, 3.952556], [5.832036, 7.02658, 13.290159], [7.358229, 5.015273, 12.390942], [7.375339, 8.033954, 11.363073], [5.784714, 6.009656, 10.350052], [4.200314, 4.023416, 9.376531], [7.375339, 7.00943, 8.363511], [5.773829, 5.017799, 7.335642], [5.832036, 8.016805, 6.436425], [7.126236, 5.983657, 5.19449], [8.710636, 4.049415, 14.532093], [0.498435, 2.016267, 15.774028], [0.556642, 5.015273, 16.673245], [8.461532, 3.023642, 17.701114], [6.883357, 0.999343, 0.038928], [0.545757, 4.023416, 1.012449], [8.461532, 1.999118, 2.02547], [8.478642, 5.017799, 3.053339], [0.498435, 3.006492, 3.952556], [7.416436, 2.016267, 13.290159], [8.942629, 0.00496, 12.390942], [8.959739, 3.023642, 11.363073], [7.369114, 0.999343, 10.350052], [5.784714, 9.033728, 9.376531], [8.959739, 1.999118, 8.363511], [7.358229, 0.007487, 7.335642], [7.416436, 3.006492, 6.436425], [8.710636, 0.973344, 5.19449], [0.788636, 9.059728, 14.532093], [2.082835, 7.02658, 15.774028], [2.141042, 0.00496, 16.673245], [0.539532, 8.033954, 17.701114], [8.467757, 6.009656, 0.038928], [2.130157, 9.033728, 1.012449], [0.539532, 7.00943, 2.02547], [0.556642, 0.007487, 3.053339], [2.082835, 8.016805, 3.952556], [9.000836, 7.02658, 13.290159], [1.020629, 5.015273, 12.390942], [1.037739, 8.033954, 11.363073], [8.953514, 6.009656, 10.350052], [7.369114, 4.023416, 9.376531], [1.037739, 7.00943, 8.363511], [8.942629, 5.017799, 7.335642], [9.000836, 8.016805, 6.436425], [0.788636, 5.983657, 5.19449]]}, "relaxed_by_dft_angstrom": {"symbols": ["W", "W", "W", "W", "W", "W", "W", "W", "W", "W", "W", "W", "W", "W", "W", "W", "W", "W", "W", "W", "W", "W", "W", "W", "W", "W", "W", "W", "W", "W", "W", "W", "W", "W", "W", "W", "W", "W", "W", "W", "W", "W", "W", "W", "W", "W", "W", "W", "W", "W", "W", "W", "W", "W", "W", "W", "W", "W", "W", "W", "W", "W", "W", "W", "W", "W", "W", "W", "W", "W", "W", "W", "W", "W", "W", "W", "W", "W", "W", "W", "W", "W", "W", "W", "W", "W", "W", "W", "W", "W", "W", "W", "W", "W", "W", "W", "W", "W", "W", "W", "W", "W", "W", "W", "W", "W", "W", "W"], "cell": [[9.5064, 0.0, 0.0], [0.0, 10.020625, 0.0], [0.0, 0.0, 18.675206]], "positions": [[2.373036, 4.037517, 14.532093], [3.594431, 2.003115, 15.765223], [3.662428, 5.007804, 16.67887], [2.076861, 3.022158, 17.704202], [0.490946, 1.002311, 0.036377], [3.659746, 4.020448, 1.015001], [2.076861, 2.000601, 2.022382], [2.078028, 5.025268, 3.047714], [3.594431, 3.019645, 3.961361], [1.15164, 2.003115, 13.298964], [2.668043, -0.002508, 12.385317], [2.66921, 3.022158, 11.359985], [1.086325, 1.002311, 10.352604], [9.008325, 9.030761, 9.37398], [2.66921, 2.000601, 8.366599], [1.083643, 0.014955, 7.341267], [1.15164, 3.019645, 6.42762], [2.373036, 0.985242, 5.19449], [3.957436, 9.047829, 14.532093], [5.178831, 7.013427, 15.765223], [5.246828, -0.002508, 16.67887], [3.661261, 8.032471, 17.704202], [2.075346, 6.012623, 0.036377], [5.244146, 9.030761, 1.015001], [3.661261, 7.010914, 2.022382], [3.662428, 0.014955, 3.047714], [5.178831, 8.029957, 3.961361], [2.73604, 7.013427, 13.298964], [4.252443, 5.007804, 12.385317], [4.25361, 8.032471, 11.359985], [2.670725, 6.012623, 10.352604], [1.086325, 4.020448, 9.37398], [4.25361, 7.010914, 8.366599], [2.668043, 5.025268, 7.341267], [2.73604, 8.029957, 6.42762], [3.957436, 5.995555, 5.19449], [5.541836, 4.037517, 14.532093], [6.763231, 2.003115, 15.765223], [6.831228, 5.007804, 16.67887], [5.245661, 3.022158, 17.704202], [3.659746, 1.002311, 0.036377], [6.828546, 4.020448, 1.015001], [5.245661, 2.000601, 2.022382], [5.246828, 5.025268, 3.047714], [6.763231, 3.019645, 3.961361], [4.32044, 2.003115, 13.298964], [5.836843, -0.002508, 12.385317], [5.83801, 3.022158, 11.359985], [4.255125, 1.002311, 10.352604], [2.670725, 9.030761, 9.37398], [5.83801, 2.000601, 8.366599], [4.252443, 0.014955, 7.341267], [4.32044, 3.019645, 6.42762], [5.541836, 0.985242, 5.19449], [7.126236, 9.047829, 14.532093], [8.347631, 7.013427, 15.765223], [8.415628, -0.002508, 16.67887], [6.830061, 8.032471, 17.704202], [5.244146, 6.012623, 0.036377], [8.412946, 9.030761, 1.015001], [6.830061, 7.010914, 2.022382], [6.831228, 0.014955, 3.047714], [8.347631, 8.029957, 3.961361], [5.90484, 7.013427, 13.298964], [7.421243, 5.007804, 12.385317], [7.42241, 8.032471, 11.359985], [5.839525, 6.012623, 10.352604], [4.255125, 4.020448, 9.37398], [7.42241, 7.010914, 8.366599], [5.836843, 5.025268, 7.341267], [5.90484, 8.029957, 6.42762], [7.126236, 5.995555, 5.19449], [8.710636, 4.037517, 14.532093], [0.425631, 2.003115, 15.765223], [0.493628, 5.007804, 16.67887], [8.414461, 3.022158, 17.704202], [6.828546, 1.002311, 0.036377], [0.490946, 4.020448, 1.015001], [8.414461, 2.000601, 2.022382], [8.415628, 5.025268, 3.047714], [0.425631, 3.019645, 3.961361], [7.48924, 2.003115, 13.298964], [9.005643, -0.002508, 12.385317], [9.00681, 3.022158, 11.359985], [7.423925, 1.002311, 10.352604], [5.839525, 9.030761, 9.37398], [9.00681, 2.000601, 8.366599], [7.421243, 0.014955, 7.341267], [7.48924, 3.019645, 6.42762], [8.710636, 0.985242, 5.19449], [0.788636, 9.047829, 14.532093], [2.010031, 7.013427, 15.765223], [2.078028, -0.002508, 16.67887], [0.492461, 8.032471, 17.704202], [8.412946, 6.012623, 0.036377], [2.075346, 9.030761, 1.015001], [0.492461, 7.010914, 2.022382], [0.493628, 0.014955, 3.047714], [2.010031, 8.029957, 3.961361], [9.07364, 7.013427, 13.298964], [1.083643, 5.007804, 12.385317], [1.08481, 8.032471, 11.359985], [9.008325, 6.012623, 10.352604], [7.423925, 4.020448, 9.37398], [1.08481, 7.010914, 8.366599], [9.005643, 5.025268, 7.341267], [9.07364, 8.029957, 6.42762], [0.788636, 5.995555, 5.19449]]}}, {"cell": "Σ5(310) tilt boundary with one Cd", "site": "in place of one W, 0.2 Å from site 2, 14 neighbours at 2.72–3.41 Å and the next at 4.14", "energy_from_the_grain_eV": -0.775, "k_mesh": [4, 3, 2], "energy_eV": -1120748.9987394395, "stress_GPa": [[4.8734, 0.0, 0.1275], [0.0, 3.0411, 0.0], [0.1275, 0.0, -0.3989]], "total_site_moment_bohr_magnetons": 0.0, "start_made_by": "relaxation in the learned potential PET-OMat", "start_angstrom": {"symbols": ["W", "W", "W", "W", "W", "W", "W", "W", "W", "W", "W", "W", "W", "W", "W", "W", "W", "W", "W", "W", "W", "W", "W", "W", "W", "W", "W", "W", "W", "W", "W", "W", "W", "W", "W", "W", "W", "W", "W", "W", "W", "W", "W", "W", "W", "W", "W", "W", "W", "W", "W", "W", "W", "W", "W", "W", "W", "W", "W", "W", "W", "W", "W", "W", "W", "W", "W", "W", "W", "W", "W", "Cd", "W", "W", "W", "W", "W", "W", "W", "W", "W", "W", "W", "W", "W", "W", "W", "W", "W", "W", "W", "W", "W", "W", "W", "W", "W", "W", "W", "W", "W", "W", "W", "W", "W", "W", "W", "W"], "cell": [[9.5064, 0.0, 0.0], [0.0, 10.020625, 0.0], [0.0, 0.0, 18.675206]], "positions": [[2.374177, 4.03836, 14.537868], [3.601266, 2.004174, 15.770064], [3.668752, 5.009189, 16.67823], [2.086173, 3.022262, 17.70057], [0.501983, 1.004903, 0.041053], [3.665875, 4.019936, 1.013731], [2.087965, 2.008564, 2.026451], [2.082696, 5.032813, 3.051804], [3.602444, 3.028991, 3.968158], [1.147088, 2.004174, 13.305673], [2.662727, -0.000525, 12.392332], [2.66218, 3.022262, 11.375167], [1.080237, 1.004921, 10.360921], [9.001705, 9.036014, 9.389204], [2.660388, 2.008564, 8.37408], [1.072123, 0.018384, 7.343661], [1.14591, 3.028991, 6.432373], [2.374177, 0.995483, 5.200265], [3.957725, 9.052576, 14.53731], [5.182616, 7.017822, 15.768258], [5.253479, 0.000208, 16.681003], [3.668219, 8.037086, 17.704807], [2.084331, 6.01585, 0.038148], [5.253048, 9.036014, 1.011328], [3.670791, 7.015864, 2.018666], [3.676231, 0.018384, 3.05687], [5.182505, 8.041788, 3.962764], [2.732046, 7.017423, 13.305873], [4.245977, 5.009386, 12.39864], [4.247939, 8.036963, 11.370465], [2.664022, 6.01585, 10.362384], [1.082478, 4.019936, 9.3868], [4.242792, 7.017599, 8.38647], [2.665659, 5.032813, 7.348727], [2.718299, 8.030453, 6.436931], [3.969606, 6.031783, 5.206741], [5.542056, 4.035451, 14.537163], [6.770393, 2.003496, 15.76983], [6.838263, 5.010552, 16.673702], [5.2531, 3.023377, 17.706412], [3.668117, 1.004921, 0.039611], [6.837771, 4.02172, 1.000561], [5.257493, 1.996233, 2.025559], [5.22138, 5.022227, 3.002936], [6.76666, 3.019878, 3.950319], [4.314738, 2.003348, 13.304897], [5.830964, 0.000276, 12.394099], [5.83198, 3.023061, 11.370173], [4.24637, 1.004903, 10.359479], [2.662088, 9.034815, 9.379532], [5.831528, 1.993946, 8.377026], [4.239652, 0.023303, 7.341977], [4.322073, 3.03465, 6.439187], [5.541391, 0.998889, 5.197831], [7.127377, 9.053459, 14.537868], [8.353363, 7.018339, 15.766534], [8.42379, 0.000276, 16.681638], [6.837771, 8.035327, 17.706194], [5.250557, 6.016633, 0.023595], [8.424152, 9.033793, 1.01237], [6.836029, 7.01786, 2.009298], [6.845442, 0.014741, 3.054455], [8.393575, 8.054163, 3.928519], [5.901391, 7.018339, 13.309204], [7.416491, 5.010552, 12.402035], [7.416982, 8.035327, 11.369543], [5.831886, 6.01748, 10.381817], [4.240962, 4.018336, 9.394151], [7.418724, 7.01786, 8.391233], [5.815518, 5.015287, 7.44057], [5.861179, 8.054163, 6.472013], [7.127377, 5.836795, 5.200265], [8.712698, 4.035451, 14.538573], [0.433616, 2.003348, 15.770841], [0.502377, 5.009386, 16.677097], [8.422773, 3.023061, 17.705563], [6.838053, 1.002575, 0.037799], [0.507391, 4.018336, 1.00638], [8.423225, 1.993946, 2.023505], [8.439236, 5.015287, 2.959961], [0.426281, 3.03465, 3.961345], [7.484361, 2.003496, 13.305908], [9.001275, 0.000208, 12.394733], [9.001653, 3.023377, 11.369325], [7.4167, 1.002575, 10.362733], [5.830601, 9.033793, 9.388161], [8.99726, 1.996233, 8.374972], [7.409312, 0.014741, 7.346076], [7.488094, 3.019878, 6.450213], [8.713363, 0.998889, 5.202699], [0.790629, 9.052576, 14.538427], [2.016308, 7.017423, 15.769865], [2.085627, -0.000525, 16.683405], [0.500414, 8.036963, 17.705272], [8.422867, 6.01748, 0.018715], [2.086266, 9.034815, 1.020999], [0.505561, 7.017599, 2.014061], [0.508702, 0.023303, 3.058554], [2.030055, 8.030453, 3.963601], [9.072138, 7.017822, 13.30748], [1.079602, 5.009189, 12.397507], [1.080134, 8.037086, 11.37093], [9.004196, 6.016633, 10.376937], [7.416982, 4.02172, 9.39997], [1.077562, 7.015864, 8.381864], [9.033374, 5.022227, 7.397595], [9.072249, 8.041788, 6.437768], [0.778748, 6.031783, 5.19379]]}, "relaxed_by_dft_angstrom": {"symbols": ["W", "W", "W", "W", "W", "W", "W", "W", "W", "W", "W", "W", "W", "W", "W", "W", "W", "W", "W", "W", "W", "W", "W", "W", "W", "W", "W", "W", "W", "W", "W", "W", "W", "W", "W", "W", "W", "W", "W", "W", "W", "W", "W", "W", "W", "W", "W", "W", "W", "W", "W", "W", "W", "W", "W", "W", "W", "W", "W", "W", "W", "W", "W", "W", "W", "W", "W", "W", "W", "W", "W", "Cd", "W", "W", "W", "W", "W", "W", "W", "W", "W", "W", "W", "W", "W", "W", "W", "W", "W", "W", "W", "W", "W", "W", "W", "W", "W", "W", "W", "W", "W", "W", "W", "W", "W", "W", "W", "W"], "cell": [[9.5064, 0.0, 0.0], [0.0, 10.020625, 0.0], [0.0, 0.0, 18.675206]], "positions": [[2.374177, 4.044413, 14.537869], [3.591018, 2.002766, 15.768109], [3.66323, 5.006549, 16.682159], [2.07606, 3.020913, 17.703047], [0.492517, 1.003831, 0.040508], [3.659854, 4.020553, 1.018187], [2.076584, 2.008076, 2.029672], [2.083019, 5.037315, 3.06169], [3.597215, 3.026477, 3.970915], [1.157336, 2.002766, 13.307629], [2.672362, -0.002153, 12.391086], [2.672294, 3.020913, 11.37269], [1.088668, 1.004868, 10.359792], [9.010603, 9.037017, 9.388385], [2.67177, 2.008076, 8.37086], [1.079217, 0.017287, 7.345534], [1.151138, 3.026477, 6.429616], [2.374177, 0.99251, 5.200266], [3.957434, 9.048234, 14.537445], [5.175155, 7.015667, 15.76868], [5.24478, -0.001553, 16.682736], [3.65959, 8.034669, 17.705365], [2.075734, 6.01419, 0.038132], [5.24415, 9.037017, 1.012146], [3.659529, 7.017831, 2.019604], [3.669136, 0.017287, 3.054997], [5.169093, 8.042387, 3.96716], [2.737737, 7.015129, 13.30495], [4.251686, 5.008576, 12.397199], [4.257114, 8.035679, 11.37156], [2.672619, 6.01419, 10.362399], [1.088499, 4.020553, 9.382344], [4.254146, 7.013618, 8.380687], [2.665334, 5.037315, 7.338841], [2.733177, 8.038615, 6.437466], [3.964287, 6.029892, 5.214862], [5.54219, 4.037152, 14.535438], [6.759086, 2.002558, 15.76838], [6.832491, 5.008961, 16.674349], [5.24407, 3.021771, 17.707124], [3.659686, 1.004868, 0.040739], [6.832903, 4.02021, 1.000722], [5.249331, 1.999372, 2.029089], [5.22933, 5.033646, 3.015682], [6.76087, 3.0229, 3.955984], [4.3245, 2.002364, 13.306144], [5.839196, -0.001066, 12.392354], [5.841418, 3.023207, 11.373758], [4.255836, 1.003831, 10.360023], [2.671807, 9.032181, 9.380124], [5.839514, 1.998995, 8.377882], [4.252463, 0.023795, 7.346524], [4.329943, 3.038446, 6.437285], [5.537317, 0.996848, 5.196794], [7.127377, 9.051092, 14.537869], [8.343669, 7.019245, 15.765405], [8.415558, -0.001066, 16.683383], [6.828954, 8.03402, 17.708128], [5.244133, 6.015901, 0.028195], [8.415657, 9.033201, 1.015046], [6.824954, 7.018477, 2.019221], [6.837942, 0.020018, 3.058956], [8.369118, 8.052875, 3.940795], [5.911085, 7.019245, 13.310333], [7.422263, 5.008961, 12.401388], [7.4258, 8.03402, 11.36761], [5.84231, 6.017377, 10.38013], [4.247633, 4.018331, 9.393052], [7.4298, 7.018477, 8.381311], [5.824159, 5.015891, 7.438645], [5.885636, 8.052875, 6.459737], [7.127377, 5.832842, 5.200266], [8.712564, 4.037152, 14.540299], [0.423854, 2.002364, 15.769593], [0.496667, 5.008576, 16.678538], [8.413335, 3.023207, 17.70198], [6.828592, 1.002691, 0.039717], [0.500721, 4.018331, 1.007479], [8.41524, 1.998995, 2.02265], [8.430595, 5.015891, 2.961886], [0.418411, 3.038446, 3.963246], [7.495668, 2.002558, 13.307357], [9.009974, -0.001553, 12.393001], [9.010683, 3.021771, 11.368613], [7.426162, 1.002691, 10.360815], [5.839097, 9.033201, 9.385485], [9.005422, 1.999372, 8.371442], [7.416812, 0.020018, 7.341576], [7.493884, 3.0229, 6.444547], [8.717437, 0.996848, 5.203737], [0.79092, 9.048234, 14.538292], [2.010617, 7.015129, 15.770787], [2.075991, -0.002153, 16.684652], [0.49124, 8.035679, 17.704177], [8.412443, 6.017377, 0.020401], [2.076546, 9.032181, 1.020407], [0.494208, 7.013618, 2.019844], [0.495891, 0.023795, 3.054007], [2.015176, 8.038615, 3.963065], [9.079598, 7.015667, 13.307057], [1.085124, 5.006549, 12.393578], [1.088764, 8.034669, 11.370372], [9.010621, 6.015901, 10.372336], [7.42185, 4.02021, 9.399809], [1.088824, 7.017831, 8.380927], [9.025424, 5.033646, 7.384849], [9.085661, 8.042387, 6.433371], [0.784067, 6.029892, 5.185669]]}}, {"cell": "Σ5(310) tilt boundary with one Cd", "site": "in place of one W, 0.1 Å from site 1, with like sites only 2.57 Å apart, 13 neighbours at 2.63–3.49 Å and the next at 4.02", "energy_from_the_grain_eV": -0.698, "k_mesh": [4, 3, 2], "energy_eV": -1120748.9218682467, "stress_GPa": [[5.0662, 0.0539, -0.1412], [0.0539, 3.0608, 0.178], [-0.1412, 0.178, -0.3914]], "total_site_moment_bohr_magnetons": 0.0, "start_made_by": "relaxation in the learned potential PET-OMat", "start_angstrom": {"symbols": ["W", "W", "W", "W", "W", "W", "W", "W", "W", "W", "W", "W", "W", "W", "W", "W", "W", "W", "W", "W", "W", "W", "W", "W", "W", "W", "W", "W", "W", "W", "W", "W", "W", "W", "W", "W", "W", "W", "W", "W", "W", "W", "W", "W", "W", "W", "W", "W", "W", "W", "W", "W", "W", "W", "W", "W", "W", "W", "W", "W", "W", "W", "W", "W", "W", "W", "W", "W", "W", "W", "W", "W", "W", "W", "W", "W", "W", "W", "W", "W", "W", "W", "W", "W", "W", "W", "W", "W", "W", "W", "W", "Cd", "W", "W", "W", "W", "W", "W", "W", "W", "W", "W", "W", "W", "W", "W", "W", "W"], "cell": [[9.5064, 0.0, 0.0], [0.0, 10.020625, 0.0], [0.0, 0.0, 18.675206]], "positions": [[2.371723, 3.983408, 14.560093], [3.611136, 1.984572, 15.778537], [3.709666, 4.958133, 16.700584], [2.090767, 3.01026, 17.716101], [0.503286, 1.007014, 0.048183], [3.673542, 4.015428, 1.027858], [2.086672, 2.00107, 2.033995], [2.086675, 5.027958, 3.043575], [3.601526, 3.022494, 3.96936], [1.125229, 2.005843, 13.292983], [2.652145, 0.017627, 12.376752], [2.65805, 3.033317, 11.35802], [1.075865, 1.008472, 10.349108], [8.996401, 9.035303, 9.369501], [2.661735, 2.005142, 8.36893], [1.076158, 0.018133, 7.341192], [1.144402, 3.023048, 6.435082], [2.376109, 0.991278, 5.203497], [3.960778, 9.090569, 14.515518], [5.206449, 7.013253, 15.79917], [5.263078, -0.009848, 16.695029], [3.714613, 8.046587, 17.773753], [2.092175, 6.022453, 0.015618], [5.262307, 9.029528, 1.0347], [3.671662, 7.003338, 2.042148], [3.670186, 0.015482, 3.059974], [5.186423, 8.029752, 3.967571], [2.712496, 7.021107, 13.193294], [4.234247, 5.02057, 12.391397], [4.23793, 8.036789, 11.35751], [2.65941, 6.013235, 10.338769], [1.076051, 4.025251, 9.377826], [4.246731, 7.015035, 8.369752], [2.660922, 5.027203, 7.341568], [2.732156, 8.03285, 6.432289], [3.960719, 5.997684, 5.203706], [5.54303, 4.046298, 14.539625], [6.773578, 1.999744, 15.772118], [6.847342, 5.007328, 16.683821], [5.267028, 3.011588, 17.717181], [3.670203, 1.006342, 0.051441], [6.842825, 4.017144, 1.021898], [5.256179, 1.998297, 2.034205], [5.254966, 5.024207, 3.059526], [6.772561, 3.023795, 3.966553], [4.30168, 2.008008, 13.303955], [5.824754, 0.004862, 12.389094], [5.825778, 3.029812, 11.366125], [4.245581, 1.006429, 10.354588], [2.661514, 9.036673, 9.369235], [5.829358, 2.006249, 8.37068], [4.246391, 0.019045, 7.343028], [4.314263, 3.024961, 6.435378], [5.545166, 0.99307, 5.203138], [7.123153, 9.048883, 14.536595], [8.36979, 7.017523, 15.781885], [8.428047, -0.00469, 16.689469], [6.852165, 8.026377, 17.715127], [5.261475, 6.004189, 0.052108], [8.418529, 9.032359, 1.035447], [6.841891, 7.007427, 2.030152], [6.84005, 0.01717, 3.069425], [8.356112, 8.028777, 3.96684], [5.884074, 7.020549, 13.31081], [7.407196, 5.019058, 12.398707], [7.405415, 8.036408, 11.360647], [5.828905, 6.017107, 10.358148], [4.245474, 4.025217, 9.379186], [7.413909, 7.014393, 8.368639], [5.830427, 5.029316, 7.347097], [5.900615, 8.032804, 6.432499], [7.128681, 5.996382, 5.2009], [8.716177, 4.037097, 14.541715], [0.441438, 1.980691, 15.77043], [0.489418, 4.969936, 16.700755], [8.426322, 3.017152, 17.713054], [6.84093, 0.99284, 0.049137], [0.503951, 4.017174, 1.026291], [8.425073, 1.999498, 2.032244], [8.426213, 5.024365, 3.057642], [0.434616, 3.021457, 3.968232], [7.472762, 2.011492, 13.298912], [8.985209, 0.007083, 12.365713], [8.991312, 3.031235, 11.359655], [7.409882, 1.009308, 10.349682], [5.831845, 9.037297, 9.37192], [8.997414, 2.005438, 8.368359], [7.414127, 0.018167, 7.344194], [7.48206, 3.023786, 6.434142], [8.713262, 0.990853, 5.201349], [0.769198, 9.200899, 14.490449], [2.056966, 7.027156, 15.745548], [2.096046, -0.02983, 16.69507], [0.483077, 8.048146, 17.755613], [8.428295, 6.005971, 0.048555], [2.086665, 9.029876, 1.037011], [0.503083, 7.006137, 2.037607], [0.502435, 0.01587, 3.058718], [2.01653, 8.027658, 3.968847], [9.047422, 7.036468, 13.294208], [1.06803, 5.012082, 12.393673], [1.072161, 8.036081, 11.351204], [8.996147, 6.017076, 10.353702], [7.413183, 4.025742, 9.379774], [1.076379, 7.013661, 8.367285], [8.997695, 5.028278, 7.345912], [9.069069, 8.031206, 6.430622], [0.791994, 5.992684, 5.20259]]}, "relaxed_by_dft_angstrom": {"symbols": ["W", "W", "W", "W", "W", "W", "W", "W", "W", "W", "W", "W", "W", "W", "W", "W", "W", "W", "W", "W", "W", "W", "W", "W", "W", "W", "W", "W", "W", "W", "W", "W", "W", "W", "W", "W", "W", "W", "W", "W", "W", "W", "W", "W", "W", "W", "W", "W", "W", "W", "W", "W", "W", "W", "W", "W", "W", "W", "W", "W", "W", "W", "W", "W", "W", "W", "W", "W", "W", "W", "W", "W", "W", "W", "W", "W", "W", "W", "W", "W", "W", "W", "W", "W", "W", "W", "W", "W", "W", "W", "W", "Cd", "W", "W", "W", "W", "W", "W", "W", "W", "W", "W", "W", "W", "W", "W", "W", "W"], "cell": [[9.5064, 0.0, 0.0], [0.0, 10.020625, 0.0], [0.0, 0.0, 18.675206]], "positions": [[2.36811, 4.010601, 14.563199], [3.598982, 1.98988, 15.77427], [3.694688, 4.968266, 16.711274], [2.079751, 3.003733, 17.712738], [0.494403, 1.001794, 0.047776], [3.662963, 4.012842, 1.027796], [2.077502, 1.997681, 2.034417], [2.079664, 5.026374, 3.039172], [3.589069, 3.019745, 3.972184], [1.136761, 2.016841, 13.29294], [2.656854, 0.023541, 12.371654], [2.668642, 3.036453, 11.359869], [1.083333, 1.012676, 10.345025], [9.006801, 9.036808, 9.368561], [2.669383, 2.007167, 8.368386], [1.082086, 0.020054, 7.341829], [1.150614, 3.024369, 6.436237], [2.370784, 0.988773, 5.203402], [3.965019, 9.096247, 14.50536], [5.178871, 7.015548, 15.790727], [5.255286, -0.010747, 16.695756], [3.698132, 8.04481, 17.770151], [2.079026, 6.01734, 0.016245], [5.250374, 9.025637, 1.035939], [3.662008, 6.999154, 2.043304], [3.662596, 0.013983, 3.059869], [5.173741, 8.025494, 3.970977], [2.734736, 7.019578, 13.199078], [4.245014, 5.021951, 12.406142], [4.248688, 8.038475, 11.362386], [2.669785, 6.015431, 10.340249], [1.08616, 4.02846, 9.378505], [4.255969, 7.018404, 8.371831], [2.665683, 5.028476, 7.341372], [2.741999, 8.032515, 6.432009], [3.958301, 5.992956, 5.200554], [5.542126, 4.023583, 14.540937], [6.773261, 1.99208, 15.775491], [6.837545, 5.010595, 16.679142], [5.256739, 3.010628, 17.714284], [3.662246, 1.003174, 0.048321], [6.833819, 4.015206, 1.020574], [5.247567, 1.995741, 2.035646], [5.248917, 5.018901, 3.060303], [6.768019, 3.01928, 3.961678], [4.309124, 2.009123, 13.303336], [5.835096, 0.005944, 12.386993], [5.83621, 3.031578, 11.369365], [4.252535, 1.008727, 10.351998], [2.669232, 9.039847, 9.369888], [5.836889, 2.009219, 8.368987], [4.254019, 0.021051, 7.341215], [4.317857, 3.027586, 6.436239], [5.540521, 1.00024, 5.202456], [7.129279, 9.064358, 14.532625], [8.361058, 7.00936, 15.78527], [8.422633, -0.010454, 16.697372], [6.839798, 8.023729, 17.710452], [5.253101, 6.001386, 0.053285], [8.409593, 9.029217, 1.038197], [6.831833, 7.00423, 2.031148], [6.833701, 0.012811, 3.069931], [8.350558, 8.023435, 3.969543], [5.918995, 7.020555, 13.314205], [7.419844, 5.014803, 12.399956], [7.41345, 8.037052, 11.361158], [5.839254, 6.018915, 10.359143], [4.254045, 4.029814, 9.382351], [7.422999, 7.016398, 8.366666], [5.833207, 5.031546, 7.347195], [5.911901, 8.034442, 6.428688], [7.123673, 5.99028, 5.198671], [8.718846, 4.030026, 14.543446], [0.439497, 1.971431, 15.774326], [0.485395, 4.971353, 16.703269], [8.417342, 3.01307, 17.71352], [6.832697, 0.990333, 0.049889], [0.495941, 4.015504, 1.027775], [8.416978, 1.996652, 2.034147], [8.41873, 5.020671, 3.057927], [0.427287, 3.017359, 3.971754], [7.48433, 2.008256, 13.302277], [8.99471, 0.015452, 12.356634], [9.002681, 3.038283, 11.362507], [7.416869, 1.011354, 10.345497], [5.841772, 9.040228, 9.368473], [9.004433, 2.00844, 8.367465], [7.421188, 0.021601, 7.344358], [7.486883, 3.026019, 6.431567], [8.707715, 0.988268, 5.198928], [0.771996, 9.212838, 14.470817], [2.051363, 7.029527, 15.734759], [2.091796, -0.038503, 16.696446], [0.47515, 8.040784, 17.753543], [8.414218, 6.002877, 0.050476], [2.077028, 9.027712, 1.039176], [0.494936, 7.002498, 2.041577], [0.495159, 0.013356, 3.058373], [2.009272, 8.024812, 3.975049], [9.054811, 7.043477, 13.300879], [1.072762, 5.015951, 12.394785], [1.084477, 8.040037, 11.356515], [9.004502, 6.019658, 10.355251], [7.423126, 4.028885, 9.38078], [1.085226, 7.013998, 8.367752], [9.00225, 5.031417, 7.346164], [9.080013, 8.03325, 6.426945], [0.790109, 5.98991, 5.201088]]}}, {"cell": "Σ5(310) tilt boundary with one Cd", "site": "in place of one W, 0.1 Å from site 3, 13 neighbours at 2.74–3.22 Å and the next at 4.04", "energy_from_the_grain_eV": -0.437, "k_mesh": [4, 3, 2], "energy_eV": -1120748.6627565268, "stress_GPa": [[4.9005, -0.0321, 0.0023], [-0.0321, 2.898, 0.0651], [0.0023, 0.0651, -0.2702]], "total_site_moment_bohr_magnetons": 0.0, "start_made_by": "relaxation in the learned potential PET-OMat", "start_angstrom": {"symbols": ["W", "W", "W", "W", "W", "W", "W", "W", "W", "W", "W", "W", "W", "W", "W", "W", "W", "W", "W", "W", "W", "W", "W", "W", "W", "W", "W", "W", "W", "W", "W", "W", "W", "W", "W", "W", "W", "W", "W", "W", "W", "W", "W", "W", "W", "W", "W", "W", "W", "W", "W", "W", "W", "W", "W", "W", "W", "W", "W", "W", "W", "Cd", "W", "W", "W", "W", "W", "W", "W", "W", "W", "W", "W", "W", "W", "W", "W", "W", "W", "W", "W", "W", "W", "W", "W", "W", "W", "W", "W", "W", "W", "W", "W", "W", "W", "W", "W", "W", "W", "W", "W", "W", "W", "W", "W", "W", "W", "W"], "cell": [[9.5064, 0.0, 0.0], [0.0, 10.020625, 0.0], [0.0, 0.0, 18.675206]], "positions": [[2.37368, 4.042266, 14.535519], [3.59635, 2.008646, 15.765514], [3.664724, 5.014065, 16.678739], [2.079844, 3.025654, 17.704992], [0.496254, 1.006402, 0.031187], [3.657818, 4.027211, 1.012247], [2.082207, 2.002025, 2.023043], [2.081392, 5.022415, 3.048098], [3.598941, 3.014173, 3.964525], [1.151189, 2.00575, 13.301683], [2.667465, 0.000918, 12.392109], [2.668991, 3.02541, 11.367817], [1.08438, 1.004765, 10.361061], [9.008298, 9.033666, 9.379413], [2.665145, 2.003757, 8.38168], [1.087187, 0.017664, 7.35248], [1.159281, 3.026856, 6.431407], [2.379861, 0.977241, 5.200852], [3.958357, 9.049462, 14.537089], [5.182296, 7.019789, 15.769224], [5.248668, 0.003973, 16.67473], [3.662535, 8.037399, 17.706823], [2.076957, 6.022482, 0.032302], [5.226619, 9.022887, 0.998358], [3.656697, 7.00786, 2.021305], [3.67123, 0.013774, 3.045359], [5.097344, 7.975886, 3.985148], [2.735148, 7.015704, 13.301505], [4.252158, 5.011282, 12.391629], [4.25453, 8.035282, 11.366397], [2.671063, 6.01591, 10.361705], [1.085662, 4.023545, 9.383114], [4.255167, 7.014885, 8.373035], [2.662787, 5.030705, 7.364167], [2.741336, 8.027598, 6.427554], [3.954049, 5.965926, 5.211029], [5.543224, 4.041695, 14.534559], [6.76697, 2.006105, 15.771968], [6.833256, 5.012596, 16.677013], [5.247043, 3.030172, 17.695756], [3.659569, 1.006515, 0.032282], [6.829643, 4.035661, 1.010922], [5.226013, 2.034587, 1.995882], [5.252494, 5.01885, 3.053286], [6.770796, 3.007675, 3.946496], [4.320499, 2.005141, 13.302882], [5.836957, 0.000865, 12.390755], [5.838935, 3.025646, 11.3685], [4.255423, 1.004082, 10.361768], [2.668099, 9.029677, 9.386439], [5.837764, 2.004088, 8.38181], [4.248889, 0.019187, 7.360616], [4.31189, 3.023237, 6.440966], [5.499372, 1.013935, 5.309718], [7.126783, 9.051629, 14.535411], [8.34947, 7.019377, 15.768375], [8.417862, 0.003852, 16.672091], [6.831184, 8.037968, 17.703538], [5.247481, 6.011505, 0.036093], [8.434568, 9.019834, 0.987558], [6.822928, 7.030928, 2.034153], [6.857352, 0.057003, 3.138241], [8.377511, 7.964643, 3.98761], [5.904401, 7.015989, 13.303061], [7.420228, 5.012318, 12.390645], [7.422969, 8.03577, 11.366028], [5.840482, 6.015522, 10.360233], [4.256055, 4.023776, 9.385255], [7.425369, 7.013718, 8.372576], [5.836873, 5.027019, 7.354128], [5.913413, 8.025188, 6.428338], [7.132801, 5.979998, 5.198307], [8.711401, 4.043123, 14.534041], [0.427887, 2.00967, 15.764771], [0.496004, 5.014001, 16.67927], [8.417412, 3.030954, 17.692567], [6.831441, 1.001816, 0.049288], [0.495452, 4.025807, 1.010661], [8.447802, 2.046185, 1.98559], [8.41828, 5.025151, 3.049459], [0.431384, 3.016664, 3.95774], [7.488991, 2.005853, 13.303395], [9.00464, 0.001237, 12.390601], [9.006013, 3.02567, 11.367426], [7.424297, 1.004857, 10.35676], [5.840035, 9.030836, 9.381869], [9.005885, 2.006652, 8.375687], [7.423341, 0.016438, 7.346818], [7.485783, 3.027094, 6.434638], [8.779596, 1.0278, 5.271672], [0.788646, 9.0519, 14.536504], [2.012316, 7.017245, 15.761517], [2.080137, 0.000382, 16.681831], [0.496553, 8.0359, 17.702752], [8.412993, 6.01221, 0.035432], [2.074521, 9.035139, 1.018718], [0.492435, 7.005564, 2.022547], [0.475177, 0.012077, 3.052899], [2.005435, 8.03315, 3.960531], [9.072794, 7.016616, 13.30296], [1.082459, 5.012088, 12.390891], [1.08417, 8.035931, 11.365702], [9.008094, 6.01585, 10.359357], [7.424313, 4.022547, 9.382454], [1.087136, 7.014538, 8.373257], [9.006263, 5.026106, 7.351118], [9.080684, 8.025544, 6.427739], [0.803951, 5.980906, 5.203458]]}, "relaxed_by_dft_angstrom": {"symbols": ["W", "W", "W", "W", "W", "W", "W", "W", "W", "W", "W", "W", "W", "W", "W", "W", "W", "W", "W", "W", "W", "W", "W", "W", "W", "W", "W", "W", "W", "W", "W", "W", "W", "W", "W", "W", "W", "W", "W", "W", "W", "W", "W", "W", "W", "W", "W", "W", "W", "W", "W", "W", "W", "W", "W", "W", "W", "W", "W", "W", "W", "Cd", "W", "W", "W", "W", "W", "W", "W", "W", "W", "W", "W", "W", "W", "W", "W", "W", "W", "W", "W", "W", "W", "W", "W", "W", "W", "W", "W", "W", "W", "W", "W", "W", "W", "W", "W", "W", "W", "W", "W", "W", "W", "W", "W", "W", "W", "W"], "cell": [[9.5064, 0.0, 0.0], [0.0, 10.020625, 0.0], [0.0, 0.0, 18.675206]], "positions": [[2.371622, 4.045653, 14.535291], [3.595057, 2.009187, 15.765666], [3.663557, 5.014899, 16.677223], [2.076494, 3.030816, 17.702901], [0.495279, 1.011603, 0.030283], [3.653485, 4.035167, 1.010238], [2.076076, 2.004361, 2.022737], [2.07853, 5.026299, 3.047045], [3.587715, 3.015484, 3.968028], [1.155472, 2.005695, 13.302759], [2.669718, -0.000619, 12.392321], [2.67102, 3.023355, 11.368802], [1.086373, 1.00478, 10.360837], [9.008694, 9.033887, 9.376122], [2.669703, 2.005514, 8.380049], [1.085185, 0.0178, 7.355845], [1.166832, 3.021974, 6.431931], [2.377378, 0.972746, 5.200626], [3.955906, 9.045385, 14.535346], [5.179683, 7.01815, 15.771342], [5.245555, 0.007239, 16.673683], [3.653489, 8.037519, 17.700412], [2.076271, 6.026044, 0.031523], [5.218556, 9.027282, 0.992321], [3.656572, 7.011594, 2.028758], [3.681584, 0.019392, 3.051254], [5.119155, 7.986567, 3.987026], [2.738995, 7.014809, 13.303766], [4.255632, 5.008406, 12.39183], [4.256525, 8.033539, 11.365363], [2.670942, 6.012942, 10.363051], [1.088449, 4.022226, 9.381982], [4.255079, 7.010111, 8.376222], [2.668419, 5.026825, 7.35825], [2.735149, 8.025354, 6.429382], [3.957638, 5.97846, 5.218126], [5.542062, 4.039189, 14.534971], [6.764799, 2.003732, 15.776338], [6.831595, 5.013742, 16.677019], [5.246149, 3.030444, 17.695237], [3.654632, 1.01172, 0.03171], [6.827146, 4.042515, 1.011692], [5.212774, 2.043522, 1.998239], [5.251538, 5.020714, 3.057075], [6.77173, 3.00164, 3.945187], [4.32306, 2.003903, 13.304368], [5.838969, -0.002504, 12.3887], [5.841584, 3.022626, 11.369672], [4.257348, 1.001988, 10.360229], [2.670492, 9.029278, 9.386652], [5.841929, 1.999895, 8.379498], [4.243384, 0.015313, 7.35879], [4.323774, 3.014769, 6.437145], [5.505064, 0.987682, 5.306712], [7.125125, 9.052106, 14.532428], [8.343861, 7.021917, 15.767664], [8.413049, 0.007202, 16.671704], [6.827001, 8.039707, 17.700943], [5.244262, 6.015898, 0.038546], [8.443397, 9.021059, 0.985052], [6.819367, 7.042366, 2.031969], [6.869023, 0.058177, 3.106475], [8.373018, 7.969963, 3.99524], [5.906103, 7.016095, 13.305317], [7.423627, 5.01088, 12.392061], [7.425109, 8.033663, 11.365871], [5.84157, 6.013767, 10.361414], [4.258467, 4.019442, 9.383883], [7.42947, 7.009933, 8.374546], [5.838963, 5.023702, 7.359719], [5.901155, 8.010018, 6.436196], [7.141523, 5.970355, 5.203371], [8.707855, 4.043242, 14.535089], [0.423848, 2.010773, 15.765278], [0.493094, 5.016519, 16.678367], [8.412865, 3.032048, 17.691089], [6.830713, 1.002393, 0.057896], [0.493117, 4.031678, 1.009156], [8.439424, 2.056125, 1.985645], [8.414619, 5.032526, 3.04925], [0.427071, 3.022955, 3.962466], [7.492304, 2.005293, 13.303199], [9.006655, -0.000203, 12.388382], [9.00759, 3.023648, 11.368449], [7.426078, 1.002959, 10.354972], [5.843509, 9.029379, 9.377912], [9.007043, 2.005489, 8.374222], [7.416229, 0.009634, 7.333979], [7.482176, 3.030124, 6.433855], [8.793116, 1.012899, 5.27249], [0.786888, 9.054248, 14.533589], [2.005817, 7.017377, 15.759859], [2.077983, 0.004932, 16.68233], [0.494462, 8.038104, 17.698976], [8.40974, 6.014593, 0.03495], [2.07574, 9.040406, 1.02178], [0.493243, 7.008195, 2.025743], [0.474304, 0.014597, 3.057014], [2.00476, 8.027779, 3.960654], [9.077416, 7.018189, 13.305697], [1.084466, 5.009518, 12.390594], [1.085786, 8.034509, 11.36568], [9.009324, 6.014548, 10.359711], [7.427399, 4.020129, 9.383494], [1.090123, 7.009809, 8.37546], [9.008738, 5.023543, 7.351435], [9.083572, 8.024173, 6.429925], [0.802922, 5.983495, 5.209453]]}}, {"cell": "clean Σ5(210) tilt boundary", "k_mesh": [4, 5, 2], "energy_eV": -873348.3189772194, "stress_GPa": [[3.3706, -0.0, -0.0], [-0.0, 5.5311, -0.2072], [-0.0, -0.2072, -0.4242]], "total_site_moment_bohr_magnetons": 0.0, "start_made_by": "relaxation in the learned potential PET-OMat", "start_angstrom": {"symbols": ["W", "W", "W", "W", "W", "W", "W", "W", "W", "W", "W", "W", "W", "W", "W", "W", "W", "W", "W", "W", "W", "W", "W", "W", "W", "W", "W", "W", "W", "W", "W", "W", "W", "W", "W", "W", "W", "W", "W", "W", "W", "W", "W", "W", "W", "W", "W", "W", "W", "W", "W", "W", "W", "W", "W", "W", "W", "W", "W", "W", "W", "W", "W", "W", "W", "W", "W", "W", "W", "W", "W", "W", "W", "W", "W", "W", "W", "W", "W", "W", "W", "W", "W", "W"], "cell": [[9.5064, 0.0, 0.0], [0.0, 7.085652, -0.0], [0.0, 3.306638, 20.520443]], "positions": [[3.970209, 3.600212, 15.519647], [0.779628, 8.123897, 16.835357], [2.358479, 5.814654, 17.08991], [0.761426, 3.705088, 18.057112], [2.355851, 8.637612, 18.879548], [0.770476, 6.485884, 19.421484], [2.352271, 4.395196, 20.117152], [0.767871, 5.997324, 0.43363], [2.354876, 3.906635, 1.129298], [0.771451, 1.754907, 1.671234], [2.345826, 6.687431, 2.49367], [0.774079, 4.577866, 3.460872], [2.364028, 2.268622, 3.715425], [8.723409, 6.792307, 5.031135], [2.373225, 8.440734, 14.781387], [0.788469, 6.260238, 14.281491], [2.377151, 4.167662, 13.43645], [0.790632, 9.103131, 12.713477], [2.374877, 6.957608, 12.073892], [0.790309, 4.85036, 11.343354], [2.374733, 2.725587, 10.60598], [0.790333, 7.666932, 9.944802], [2.374709, 5.542159, 9.207428], [0.790477, 3.434911, 8.47689], [2.375032, 1.289388, 7.837305], [0.792751, 6.224857, 7.114332], [2.372869, 4.132281, 6.269291], [0.788825, 1.951785, 5.769395], [7.139009, 3.600212, 15.519647], [3.948428, 8.123897, 16.835357], [5.527279, 5.814654, 17.08991], [3.930226, 3.705088, 18.057112], [5.524651, 8.637612, 18.879548], [3.939276, 6.485884, 19.421484], [5.521071, 4.395196, 20.117152], [3.936671, 5.997324, 0.43363], [5.523676, 3.906635, 1.129298], [3.940251, 1.754907, 1.671234], [5.514626, 6.687431, 2.49367], [3.942879, 4.577866, 3.460872], [5.532828, 2.268622, 3.715425], [2.385809, 6.792307, 5.031135], [5.542025, 8.440734, 14.781387], [3.957269, 6.260238, 14.281491], [5.545951, 4.167662, 13.43645], [3.959432, 9.103131, 12.713477], [5.543677, 6.957608, 12.073892], [3.959109, 4.85036, 11.343354], [5.543533, 2.725587, 10.60598], [3.959133, 7.666932, 9.944802], [5.543509, 5.542159, 9.207428], [3.959277, 3.434911, 8.47689], [5.543832, 1.289388, 7.837305], [3.961551, 6.224857, 7.114332], [5.541669, 4.132281, 6.269291], [3.957625, 1.951785, 5.769395], [0.801409, 3.600212, 15.519647], [7.117228, 8.123897, 16.835357], [8.696079, 5.814654, 17.08991], [7.099026, 3.705088, 18.057112], [8.693451, 8.637612, 18.879548], [7.108076, 6.485884, 19.421484], [8.689871, 4.395196, 20.117152], [7.105471, 5.997324, 0.43363], [8.692476, 3.906635, 1.129298], [7.109051, 1.754907, 1.671234], [8.683426, 6.687431, 2.49367], [7.111679, 4.577866, 3.460872], [8.701628, 2.268622, 3.715425], [5.554609, 6.792307, 5.031135], [8.710825, 8.440734, 14.781387], [7.126069, 6.260238, 14.281491], [8.714751, 4.167662, 13.43645], [7.128232, 9.103131, 12.713477], [8.712477, 6.957608, 12.073892], [7.127909, 4.85036, 11.343354], [8.712333, 2.725587, 10.60598], [7.127933, 7.666932, 9.944802], [8.712309, 5.542159, 9.207428], [7.128077, 3.434911, 8.47689], [8.712632, 1.289388, 7.837305], [7.130351, 6.224857, 7.114332], [8.710469, 4.132281, 6.269291], [7.126425, 1.951785, 5.769395]]}, "relaxed_by_dft_angstrom": {"symbols": ["W", "W", "W", "W", "W", "W", "W", "W", "W", "W", "W", "W", "W", "W", "W", "W", "W", "W", "W", "W", "W", "W", "W", "W", "W", "W", "W", "W", "W", "W", "W", "W", "W", "W", "W", "W", "W", "W", "W", "W", "W", "W", "W", "W", "W", "W", "W", "W", "W", "W", "W", "W", "W", "W", "W", "W", "W", "W", "W", "W", "W", "W", "W", "W", "W", "W", "W", "W", "W", "W", "W", "W", "W", "W", "W", "W", "W", "W", "W", "W", "W", "W", "W", "W"], "cell": [[9.5064, 0.0, 0.0], [0.0, 7.085652, 0.0], [0.0, 3.306638, 20.520443]], "positions": [[3.996915, 3.588903, 15.539296], [0.775267, 8.171619, 16.817255], [2.34788, 5.810677, 17.122332], [0.736823, 3.701571, 18.064305], [2.341086, 8.6205, 18.886133], [0.757346, 6.487982, 19.422564], [2.335511, 4.38627, 20.125752], [0.751111, 6.006249, 0.42503], [2.341746, 3.904537, 1.128218], [0.756686, 1.772019, 1.664649], [2.321223, 6.690948, 2.486477], [0.76348, 4.581842, 3.42845], [2.359667, 2.2209, 3.733527], [8.750115, 6.803617, 5.011486], [2.380183, 8.383916, 14.762069], [0.794782, 6.221426, 14.262288], [2.389247, 4.145923, 13.441897], [0.799712, 9.100869, 12.711982], [2.382005, 6.95183, 12.055969], [0.797826, 4.84338, 11.342468], [2.383155, 2.723658, 10.603787], [0.798755, 7.668861, 9.946995], [2.382226, 5.549139, 9.208314], [0.797605, 3.440689, 8.494813], [2.384112, 1.29165, 7.8388], [0.804847, 6.246596, 7.108885], [2.379182, 4.171093, 6.288494], [0.795783, 2.008603, 5.788713], [7.165715, 3.588903, 15.539296], [3.944067, 8.171619, 16.817255], [5.51668, 5.810677, 17.122332], [3.905623, 3.701571, 18.064305], [5.509886, 8.6205, 18.886133], [3.926146, 6.487982, 19.422564], [5.504311, 4.38627, 20.125752], [3.919911, 6.006249, 0.42503], [5.510546, 3.904537, 1.128218], [3.925486, 1.772019, 1.664649], [5.490023, 6.690948, 2.486477], [3.93228, 4.581842, 3.42845], [5.528467, 2.2209, 3.733527], [2.412515, 6.803617, 5.011486], [5.548983, 8.383916, 14.762069], [3.963582, 6.221426, 14.262288], [5.558047, 4.145923, 13.441897], [3.968512, 9.100869, 12.711982], [5.550805, 6.95183, 12.055969], [3.966626, 4.84338, 11.342468], [5.551955, 2.723658, 10.603787], [3.967555, 7.668861, 9.946995], [5.551026, 5.549139, 9.208314], [3.966405, 3.440689, 8.494813], [5.552912, 1.29165, 7.8388], [3.973647, 6.246596, 7.108885], [5.547982, 4.171093, 6.288494], [3.964583, 2.008603, 5.788713], [0.828115, 3.588903, 15.539296], [7.112867, 8.171619, 16.817255], [8.68548, 5.810677, 17.122332], [7.074423, 3.701571, 18.064305], [8.678686, 8.6205, 18.886133], [7.094946, 6.487982, 19.422564], [8.673111, 4.38627, 20.125752], [7.088711, 6.006249, 0.42503], [8.679346, 3.904537, 1.128218], [7.094286, 1.772019, 1.664649], [8.658823, 6.690948, 2.486477], [7.10108, 4.581842, 3.42845], [8.697267, 2.2209, 3.733527], [5.581315, 6.803617, 5.011486], [8.717783, 8.383916, 14.762069], [7.132382, 6.221426, 14.262288], [8.726847, 4.145923, 13.441897], [7.137312, 9.100869, 12.711982], [8.719605, 6.95183, 12.055969], [7.135426, 4.84338, 11.342468], [8.720755, 2.723658, 10.603787], [7.136355, 7.668861, 9.946995], [8.719826, 5.549139, 9.208314], [7.135205, 3.440689, 8.494813], [8.721712, 1.29165, 7.8388], [7.142447, 6.246596, 7.108885], [8.716782, 4.171093, 6.288494], [7.133383, 2.008603, 5.788713]]}}, {"cell": "Σ5(210) tilt boundary with one Cd", "site": "in place of one W, 0.1 Å from site 1, 12 neighbours at 2.63–3.31 Å and the next at 3.89", "energy_from_the_grain_eV": -1.623, "k_mesh": [4, 5, 2], "energy_eV": -871218.474320733, "stress_GPa": [[3.1058, 0.0408, -0.5066], [0.0408, 4.8548, -0.2041], [-0.5066, -0.2041, -1.5903]], "total_site_moment_bohr_magnetons": 0.0, "start_made_by": "relaxation in the learned potential PET-OMat", "start_angstrom": {"symbols": ["W", "W", "W", "W", "W", "W", "W", "W", "W", "W", "W", "W", "W", "W", "W", "W", "W", "W", "W", "W", "W", "W", "W", "W", "W", "W", "W", "W", "Cd", "W", "W", "W", "W", "W", "W", "W", "W", "W", "W", "W", "W", "W", "W", "W", "W", "W", "W", "W", "W", "W", "W", "W", "W", "W", "W", "W", "W", "W", "W", "W", "W", "W", "W", "W", "W", "W", "W", "W", "W", "W", "W", "W", "W", "W", "W", "W", "W", "W", "W", "W", "W", "W", "W", "W"], "cell": [[9.5064, 0.0, 0.0], [0.0, 7.085652, 0.0], [0.0, 3.306638, 20.520443]], "positions": [[3.916057, 3.569124, 15.5156], [0.770501, 8.174725, 16.819968], [2.358793, 5.794696, 17.131155], [0.75365, 3.706264, 18.067834], [2.354618, 8.625427, 18.886935], [0.77366, 6.493903, 19.435121], [2.352607, 4.390598, 20.137034], [0.769243, 6.010348, 0.432505], [2.356251, 3.911942, 1.139993], [0.777331, 1.779944, 1.683081], [2.344733, 6.699103, 2.491733], [0.775795, 4.595679, 3.444801], [2.365047, 2.233747, 3.743296], [8.727965, 6.813162, 5.017657], [2.376404, 8.359446, 14.760501], [0.783306, 6.213559, 14.261351], [2.381548, 4.141233, 13.418251], [0.794815, 9.093126, 12.703343], [2.376569, 6.948944, 12.0503], [0.796425, 4.844463, 11.329468], [2.377865, 2.718761, 10.599462], [0.794625, 7.666381, 9.936925], [2.376956, 5.548215, 9.197081], [0.792655, 3.441026, 8.491332], [2.378526, 1.291032, 7.837623], [0.797375, 6.244545, 7.102763], [2.375751, 4.172901, 6.288001], [0.792041, 2.008479, 5.793902], [7.149385, 3.674405, 15.621884], [3.959593, 8.174725, 16.819968], [5.518901, 5.828518, 17.189919], [3.935816, 3.706264, 18.067834], [5.524268, 8.62002, 18.897005], [3.938842, 6.493903, 19.435121], [5.519428, 4.387188, 20.16056], [3.93597, 6.010348, 0.432505], [5.521895, 3.909673, 1.147912], [3.931905, 1.779944, 1.683081], [5.506538, 6.699747, 2.496149], [3.941791, 4.595679, 3.444801], [5.529258, 2.234806, 3.746258], [2.396185, 6.815005, 5.013276], [5.543843, 8.372229, 14.751111], [3.968195, 6.213559, 14.261351], [5.534242, 4.150121, 13.406631], [3.962237, 9.093126, 12.703343], [5.546451, 6.953775, 12.040032], [3.957487, 4.844463, 11.329468], [5.5454, 2.721743, 10.593773], [3.961105, 7.666381, 9.936925], [5.546071, 5.548149, 9.203613], [3.960482, 3.441026, 8.491332], [5.547049, 1.290555, 7.83615], [3.96572, 6.244545, 7.102763], [5.544383, 4.173569, 6.289905], [3.960766, 2.008479, 5.793902], [0.876313, 3.569124, 15.5156], [7.118247, 8.052463, 16.818235], [8.705084, 5.828518, 17.189919], [7.097933, 3.673205, 18.243556], [8.691368, 8.62002, 18.897005], [7.109451, 6.499899, 19.474471], [8.692185, 4.387188, 20.16056], [7.105807, 6.002881, 0.459085], [8.697006, 3.909673, 1.147912], [7.107818, 1.775886, 1.696617], [8.689328, 6.699747, 2.496149], [7.111993, 4.590434, 3.458447], [8.707235, 2.234806, 3.746258], [5.570804, 6.813162, 5.017657], [8.715364, 8.372229, 14.751111], [7.128951, 6.224676, 14.189255], [8.735253, 4.150121, 13.406631], [7.131726, 9.111573, 12.711027], [8.713086, 6.953775, 12.040032], [7.130156, 4.837351, 11.323459], [8.716729, 2.721743, 10.593773], [7.131065, 7.672199, 9.945078], [8.71424, 5.548149, 9.203613], [7.129769, 3.439046, 8.489116], [8.716403, 1.290555, 7.83615], [7.134748, 6.246633, 7.109231], [8.713519, 4.173569, 6.289905], [7.129604, 2.010136, 5.791295]]}, "relaxed_by_dft_angstrom": {"symbols": ["W", "W", "W", "W", "W", "W", "W", "W", "W", "W", "W", "W", "W", "W", "W", "W", "W", "W", "W", "W", "W", "W", "W", "W", "W", "W", "W", "W", "Cd", "W", "W", "W", "W", "W", "W", "W", "W", "W", "W", "W", "W", "W", "W", "W", "W", "W", "W", "W", "W", "W", "W", "W", "W", "W", "W", "W", "W", "W", "W", "W", "W", "W", "W", "W", "W", "W", "W", "W", "W", "W", "W", "W", "W", "W", "W", "W", "W", "W", "W", "W", "W", "W", "W", "W"], "cell": [[9.5064, 0.0, 0.0], [0.0, 7.085652, 0.0], [0.0, 3.306638, 20.520443]], "positions": [[3.973822, 3.56987, 15.496587], [0.735381, 8.130941, 16.824773], [2.308813, 5.802281, 17.133784], [0.666797, 3.683939, 18.084751], [2.283362, 8.616131, 18.884411], [0.699323, 6.484252, 19.442488], [2.267472, 4.377198, 20.141632], [0.676141, 5.989066, 0.434845], [2.278163, 3.897639, 1.139276], [0.695213, 1.757614, 1.683762], [2.19581, 6.682429, 2.499721], [0.725297, 4.564561, 3.442607], [2.340108, 2.229357, 3.741479], [8.905215, 6.805308, 4.996217], [2.404847, 8.382822, 14.757162], [0.815121, 6.221176, 14.273181], [2.42396, 4.15834, 13.409651], [0.838874, 9.105837, 12.708969], [2.419485, 6.969736, 12.048067], [0.838076, 4.860637, 11.332563], [2.425874, 2.73569, 10.596344], [0.844258, 7.683603, 9.939528], [2.424127, 5.565464, 9.198598], [0.842145, 3.459937, 8.4906], [2.436555, 1.306548, 7.841807], [0.876635, 6.263715, 7.111427], [2.41603, 4.18777, 6.288357], [0.838737, 2.015796, 5.801247], [7.182297, 3.656695, 15.60057], [3.946097, 8.157259, 16.826526], [5.460967, 5.808156, 17.186021], [3.825441, 3.690328, 18.047323], [5.460075, 8.613145, 18.902592], [3.865828, 6.482809, 19.432018], [5.438102, 4.377563, 20.148527], [3.840412, 5.994114, 0.431175], [5.441527, 3.894478, 1.147754], [3.850505, 1.759798, 1.682053], [5.362924, 6.684937, 2.499073], [3.891241, 4.56798, 3.443161], [5.506717, 2.225431, 3.749376], [2.558929, 6.811765, 5.001928], [5.565273, 8.415757, 14.757125], [3.994064, 6.22946, 14.259495], [5.575643, 4.171685, 13.388468], [3.998522, 9.10508, 12.700341], [5.593419, 6.971707, 12.046414], [4.006442, 4.860844, 11.329829], [5.596644, 2.736333, 10.591802], [4.01231, 7.682434, 9.935469], [5.59652, 5.564865, 9.202451], [4.010787, 3.460132, 8.488636], [5.606151, 1.305639, 7.836228], [4.043657, 6.261992, 7.109928], [5.587204, 4.191187, 6.282625], [4.004878, 2.018003, 5.800229], [0.984062, 3.554315, 15.539938], [7.094364, 7.973604, 16.821066], [8.652965, 5.815991, 17.187955], [7.010585, 3.62853, 18.227278], [8.614306, 8.609439, 18.891667], [7.036437, 6.475325, 19.478264], [8.599072, 4.372638, 20.149863], [7.011533, 5.980439, 0.471965], [8.617551, 3.890741, 1.144498], [7.027433, 1.757061, 1.700848], [8.53876, 6.679588, 2.500705], [7.062137, 4.559007, 3.475411], [8.68551, 2.227264, 3.749133], [5.712131, 6.811239, 5.001293], [8.73618, 8.411774, 14.760037], [7.164136, 6.248043, 14.189643], [8.784438, 4.168157, 13.416768], [7.171607, 9.129633, 12.714988], [8.753847, 6.969434, 12.051586], [7.178677, 4.854451, 11.320785], [8.764603, 2.738004, 10.597552], [7.181986, 7.686903, 9.945903], [8.763065, 5.565762, 9.204197], [7.180867, 3.456513, 8.484233], [8.775947, 1.306409, 7.836946], [7.213585, 6.265212, 7.105857], [8.755846, 4.19294, 6.28104], [7.175656, 2.015833, 5.794343]]}}, {"cell": "Σ5(210) tilt boundary with one Cd", "site": "in place of one W, 0.0 Å from site 4, 12 neighbours at 2.64–3.31 Å and the next at 3.98", "energy_from_the_grain_eV": -1.599, "k_mesh": [4, 5, 2], "energy_eV": -871218.4340123206, "stress_GPa": [[3.1504, -0.0608, -0.4622], [-0.0608, 4.3054, 0.532], [-0.4622, 0.532, -2.104]], "total_site_moment_bohr_magnetons": 0.0, "start_made_by": "relaxation in the learned potential PET-OMat", "start_angstrom": {"symbols": ["W", "W", "W", "Cd", "W", "W", "W", "W", "W", "W", "W", "W", "W", "W", "W", "W", "W", "W", "W", "W", "W", "W", "W", "W", "W", "W", "W", "W", "W", "W", "W", "W", "W", "W", "W", "W", "W", "W", "W", "W", "W", "W", "W", "W", "W", "W", "W", "W", "W", "W", "W", "W", "W", "W", "W", "W", "W", "W", "W", "W", "W", "W", "W", "W", "W", "W", "W", "W", "W", "W", "W", "W", "W", "W", "W", "W", "W", "W", "W", "W", "W", "W", "W", "W"], "cell": [[9.5064, 0.0, 0.0], [0.0, 7.085652, 0.0], [0.0, 3.306638, 20.520443]], "positions": [[3.998814, 3.589411, 15.575123], [0.780647, 7.941967, 16.848444], [2.398928, 5.698812, 16.486845], [0.760333, 3.738943, 18.049452], [2.359785, 8.533323, 18.921768], [0.771851, 6.418765, 19.496476], [2.369251, 4.330201, 20.209214], [0.768207, 5.951901, 0.453875], [2.3543, 3.852724, 1.167982], [0.770218, 1.718186, 1.717787], [2.34752, 6.649244, 2.518724], [0.774393, 4.556821, 3.454587], [2.365986, 2.199911, 3.764737], [8.733667, 6.811071, 5.034579], [2.374293, 8.447491, 14.783908], [0.791351, 6.30734, 14.195935], [2.385178, 4.216798, 13.471091], [0.794126, 9.161397, 12.712489], [2.37947, 7.023329, 12.0478], [0.792556, 4.902929, 11.351145], [2.378445, 2.786438, 10.618224], [0.793465, 7.727519, 9.94701], [2.376998, 5.599483, 9.221643], [0.792169, 3.489967, 8.506282], [2.378473, 1.335881, 7.857214], [0.797148, 6.28509, 7.127706], [2.37613, 4.202802, 6.299044], [0.792004, 2.035683, 5.81675], [7.131156, 3.589411, 15.575123], [3.937216, 8.10118, 16.836984], [5.527593, 5.723015, 17.23503], [3.941662, 3.619028, 18.13666], [5.523418, 8.550796, 18.904754], [3.929741, 6.411527, 19.437792], [5.521407, 4.318641, 20.172098], [3.939876, 5.936385, 0.455359], [5.525051, 3.850369, 1.148695], [3.944505, 1.725102, 1.704437], [5.513533, 6.648477, 2.510498], [3.944084, 4.551664, 3.465318], [5.533847, 2.209043, 3.767586], [2.396302, 6.811071, 5.034579], [5.545204, 8.443352, 14.786921], [3.966497, 6.297268, 14.232427], [5.550348, 4.215853, 13.4599], [3.961946, 9.167411, 12.723833], [5.545369, 7.023826, 12.048468], [3.963536, 4.9038, 11.349059], [5.546665, 2.786453, 10.616672], [3.963718, 7.728815, 9.953396], [5.545756, 5.597984, 9.223209], [3.960729, 3.489273, 8.505453], [5.547326, 1.335582, 7.857071], [3.966143, 6.287208, 7.128877], [5.544551, 4.204504, 6.299832], [3.961948, 2.035437, 5.815186], [0.811785, 3.533833, 15.429396], [7.130477, 8.10118, 16.836984], [8.656257, 5.698812, 16.486845], [7.085404, 3.619028, 18.13666], [8.687051, 8.533323, 18.921768], [7.120361, 6.411527, 19.437792], [8.673562, 4.330201, 20.209214], [7.102937, 5.936385, 0.455359], [8.695801, 3.852724, 1.167982], [7.10233, 1.725102, 1.704437], [8.679545, 6.649244, 2.518724], [7.111101, 4.551664, 3.465318], [8.701707, 2.199911, 3.764737], [5.564985, 6.811174, 5.03132], [8.716114, 8.447491, 14.783908], [7.122605, 6.297268, 14.232427], [8.715517, 4.216798, 13.471091], [7.132706, 9.167411, 12.723833], [8.711268, 7.023329, 12.0478], [7.127975, 4.9038, 11.349059], [8.714884, 2.786438, 10.618224], [7.129611, 7.728815, 9.953396], [8.714513, 5.599483, 9.221643], [7.130009, 3.489273, 8.505453], [8.716179, 1.335881, 7.857214], [7.134552, 6.287208, 7.128877], [8.712972, 4.202802, 6.299044], [7.12846, 2.035437, 5.815186]]}, "relaxed_by_dft_angstrom": {"symbols": ["W", "W", "W", "Cd", "W", "W", "W", "W", "W", "W", "W", "W", "W", "W", "W", "W", "W", "W", "W", "W", "W", "W", "W", "W", "W", "W", "W", "W", "W", "W", "W", "W", "W", "W", "W", "W", "W", "W", "W", "W", "W", "W", "W", "W", "W", "W", "W", "W", "W", "W", "W", "W", "W", "W", "W", "W", "W", "W", "W", "W", "W", "W", "W", "W", "W", "W", "W", "W", "W", "W", "W", "W", "W", "W", "W", "W", "W", "W", "W", "W", "W", "W", "W", "W"], "cell": [[9.5064, 0.0, 0.0], [0.0, 7.085652, 0.0], [0.0, 3.306638, 20.520443]], "positions": [[4.012894, 3.573807, 15.57135], [0.77378, 7.838684, 16.872282], [2.417812, 5.653353, 16.394138], [0.733983, 3.734463, 18.047313], [2.327618, 8.536186, 18.921097], [0.734826, 6.413537, 19.536692], [2.33156, 4.330446, 20.212599], [0.721317, 5.954736, 0.451089], [2.311435, 3.843383, 1.171982], [0.727986, 1.695853, 1.737057], [2.266824, 6.639503, 2.518774], [0.74782, 4.542131, 3.445021], [2.354621, 2.200554, 3.770468], [8.828223, 6.823561, 5.020289], [2.375129, 8.48019, 14.784153], [0.800745, 6.323599, 14.197476], [2.38851, 4.222736, 13.461393], [0.808772, 9.157485, 12.701767], [2.397112, 7.027674, 12.050257], [0.813836, 4.91318, 11.346153], [2.401317, 2.793586, 10.61626], [0.81755, 7.733934, 9.942892], [2.40108, 5.608891, 9.216571], [0.816864, 3.500509, 8.505757], [2.407904, 1.346483, 7.857406], [0.841115, 6.295789, 7.128088], [2.398011, 4.213833, 6.297653], [0.815318, 2.050159, 5.820126], [7.145925, 3.57598, 15.555093], [3.918476, 8.094443, 16.856872], [5.508743, 5.721545, 17.235846], [3.917973, 3.605024, 18.151934], [5.489517, 8.546047, 18.915959], [3.89789, 6.406043, 19.447125], [5.480139, 4.31426, 20.18192], [3.894446, 5.928354, 0.467892], [5.484992, 3.847662, 1.157904], [3.902852, 1.713463, 1.714271], [5.434247, 6.640652, 2.523686], [3.918402, 4.533468, 3.479553], [5.520656, 2.216293, 3.774561], [2.488999, 6.815869, 5.025576], [5.552423, 8.469291, 14.797239], [3.971738, 6.326709, 14.238711], [5.562813, 4.230193, 13.458492], [3.979202, 9.169232, 12.725219], [5.563741, 7.028853, 12.053805], [3.987585, 4.914456, 11.349511], [5.56852, 2.794146, 10.620141], [3.988046, 7.736656, 9.953648], [5.569055, 5.605493, 9.21906], [3.986766, 3.500515, 8.501762], [5.578065, 1.345728, 7.858656], [4.010134, 6.299262, 7.131239], [5.564886, 4.21586, 6.293996], [3.987168, 2.043514, 5.81556], [0.816829, 3.489483, 15.423241], [7.1239, 8.074687, 16.85702], [8.654088, 5.672727, 16.41101], [7.022362, 3.593285, 18.135333], [8.661146, 8.530786, 18.913807], [7.083877, 6.398809, 19.441901], [8.628618, 4.327954, 20.199893], [7.056739, 5.926852, 0.461355], [8.657026, 3.842384, 1.167825], [7.061587, 1.710259, 1.711091], [8.60281, 6.63927, 2.515243], [7.084478, 4.534977, 3.470293], [8.68344, 2.206964, 3.769304], [5.658743, 6.819323, 5.027509], [8.732091, 8.481405, 14.791896], [7.137967, 6.328382, 14.237155], [8.737524, 4.223865, 13.461337], [7.146438, 9.16719, 12.724262], [8.732036, 7.028444, 12.050462], [7.14551, 4.914259, 11.350479], [8.735848, 2.794024, 10.616474], [7.153048, 7.735929, 9.953055], [8.736979, 5.60979, 9.216601], [7.15409, 3.501356, 8.502614], [8.746696, 1.347026, 7.857991], [7.180487, 6.300075, 7.12949], [8.731828, 4.216822, 6.299957], [7.151956, 2.047861, 5.816811]]}}, {"cell": "Σ5(210) tilt boundary with one Cd", "site": "in place of one W, 0.3 Å from site 10, with like sites only 2.83 Å apart, 14 neighbours at 2.78–3.46 Å and the next at 4.25", "energy_from_the_grain_eV": -1.546, "k_mesh": [4, 5, 2], "energy_eV": -871218.4044348319, "stress_GPa": [[3.2431, -0.0162, -0.2328], [-0.0162, 3.9302, 0.5544], [-0.2328, 0.5544, -1.2169]], "total_site_moment_bohr_magnetons": 0.0, "start_made_by": "relaxation in the learned potential PET-OMat", "start_angstrom": {"symbols": ["W", "W", "W", "W", "W", "Cd", "W", "W", "W", "W", "W", "W", "W", "W", "W", "W", "W", "W", "W", "W", "W", "W", "W", "W", "W", "W", "W", "W", "W", "W", "W", "W", "W", "W", "W", "W", "W", "W", "W", "W", "W", "W", "W", "W", "W", "W", "W", "W", "W", "W", "W", "W", "W", "W", "W", "W", "W", "W", "W", "W", "W", "W", "W", "W", "W", "W", "W", "W", "W", "W", "W", "W", "W", "W", "W", "W", "W", "W", "W", "W", "W", "W", "W", "W"], "cell": [[9.5064, 0.0, 0.0], [0.0, 7.085652, 0.0], [0.0, 3.306638, 20.520443]], "positions": [[4.007922, 3.559831, 15.570864], [0.780647, 8.123447, 16.82413], [2.393857, 5.625724, 16.492755], [0.760333, 3.598364, 18.141936], [2.367389, 8.605071, 18.920519], [0.771851, 6.327828, 19.11076], [2.378443, 4.314168, 20.189123], [0.768207, 5.956785, 0.476306], [2.350868, 3.878892, 1.154284], [0.770218, 1.757092, 1.678188], [2.357112, 6.665365, 2.524573], [0.774393, 4.569838, 3.474123], [2.364975, 2.212724, 3.75572], [8.74651, 6.814988, 5.039173], [2.374841, 8.43444, 14.781695], [0.791351, 6.28431, 14.219701], [2.38669, 4.201484, 13.482116], [0.794126, 9.157083, 12.729818], [2.379745, 7.0096, 12.056145], [0.792556, 4.891068, 11.367397], [2.377911, 2.774714, 10.623595], [0.793465, 7.71899, 9.958202], [2.376567, 5.590409, 9.228738], [0.792169, 3.482016, 8.51238], [2.378536, 1.330377, 7.858826], [0.797148, 6.282593, 7.138873], [2.376345, 4.199653, 6.302151], [0.792004, 2.037121, 5.812347], [7.122047, 3.559831, 15.570864], [3.918854, 8.08182, 16.854458], [5.527593, 5.756986, 17.213521], [3.924616, 3.665046, 18.114187], [5.523418, 8.58378, 18.898616], [3.932439, 6.451647, 19.468605], [5.521407, 4.348404, 20.159828], [3.94498, 5.969561, 0.450735], [5.525051, 3.868924, 1.154268], [3.940602, 1.742534, 1.697908], [5.513533, 6.666598, 2.508636], [3.945275, 4.566276, 3.460691], [5.533847, 2.218333, 3.758494], [2.383459, 6.814988, 5.039173], [5.545204, 8.412967, 14.799548], [3.966679, 6.274772, 14.244073], [5.550348, 4.195689, 13.463018], [3.965556, 9.149445, 12.72859], [5.545369, 7.006408, 12.055249], [3.959506, 4.889509, 11.359599], [5.546665, 2.773679, 10.623077], [3.963334, 7.716501, 9.957862], [5.545756, 5.588583, 9.226285], [3.960754, 3.480857, 8.51126], [5.547326, 1.329714, 7.858191], [3.965728, 6.281636, 7.131349], [5.544551, 4.20066, 6.302346], [3.959395, 2.033243, 5.812138], [0.811785, 3.555819, 15.572114], [7.148839, 8.08182, 16.854458], [8.661328, 5.625724, 16.492755], [7.102449, 3.665046, 18.114187], [8.679446, 8.605071, 18.920519], [7.117662, 6.451647, 19.468605], [8.66437, 4.314168, 20.189123], [7.097833, 5.969561, 0.450735], [8.699233, 3.878892, 1.154284], [7.106233, 1.742534, 1.697908], [8.669953, 6.665365, 2.524573], [7.10991, 4.566276, 3.460691], [8.702718, 2.212724, 3.75572], [5.564985, 6.817789, 5.033926], [8.715566, 8.43444, 14.781695], [7.122422, 6.274772, 14.244073], [8.714005, 4.201484, 13.482116], [7.129095, 9.149445, 12.72859], [8.710992, 7.0096, 12.056145], [7.132005, 4.889509, 11.359599], [8.715418, 2.774714, 10.623595], [7.129995, 7.716501, 9.957862], [8.714944, 5.590409, 9.228738], [7.129983, 3.480857, 8.51126], [8.716115, 1.330377, 7.858826], [7.134967, 6.281636, 7.131349], [8.712756, 4.199653, 6.302151], [7.131012, 2.033243, 5.812138]]}, "relaxed_by_dft_angstrom": {"symbols": ["W", "W", "W", "W", "W", "Cd", "W", "W", "W", "W", "W", "W", "W", "W", "W", "W", "W", "W", "W", "W", "W", "W", "W", "W", "W", "W", "W", "W", "W", "W", "W", "W", "W", "W", "W", "W", "W", "W", "W", "W", "W", "W", "W", "W", "W", "W", "W", "W", "W", "W", "W", "W", "W", "W", "W", "W", "W", "W", "W", "W", "W", "W", "W", "W", "W", "W", "W", "W", "W", "W", "W", "W", "W", "W", "W", "W", "W", "W", "W", "W", "W", "W", "W", "W"], "cell": [[9.5064, 0.0, 0.0], [0.0, 7.085652, 0.0], [0.0, 3.306638, 20.520443]], "positions": [[3.972859, 3.554432, 15.553638], [0.778343, 8.058443, 16.849031], [2.409977, 5.616643, 16.421567], [0.759148, 3.580855, 18.143921], [2.359918, 8.602581, 18.912577], [0.764989, 6.319697, 19.155408], [2.374614, 4.30202, 20.175556], [0.757815, 5.94227, 0.475303], [2.340522, 3.867452, 1.151359], [0.760973, 1.753047, 1.659294], [2.332658, 6.654358, 2.530698], [0.769563, 4.556153, 3.467632], [2.35629, 2.204522, 3.757732], [8.786469, 6.812084, 5.037921], [2.372074, 8.474757, 14.790677], [0.791316, 6.318073, 14.230224], [2.377579, 4.212433, 13.462329], [0.794731, 9.158146, 12.729715], [2.383028, 7.020522, 12.0613], [0.796775, 4.904528, 11.360484], [2.38224, 2.782315, 10.622776], [0.798626, 7.726533, 9.957792], [2.383941, 5.59911, 9.22524], [0.798782, 3.491027, 8.513387], [2.386467, 1.338681, 7.86198], [0.809661, 6.288948, 7.141608], [2.381997, 4.202531, 6.302169], [0.799381, 2.045598, 5.814654], [7.13475, 3.554158, 15.550383], [3.927526, 8.077924, 16.881101], [5.526726, 5.737612, 17.229337], [3.944562, 3.647223, 18.118192], [5.518893, 8.569762, 18.914788], [3.928234, 6.428418, 19.462106], [5.514002, 4.339913, 20.165472], [3.93442, 5.951773, 0.462406], [5.515085, 3.856002, 1.167094], [3.930855, 1.723284, 1.702878], [5.490141, 6.651746, 2.515048], [3.936156, 4.547259, 3.46893], [5.530734, 2.212017, 3.759983], [2.396219, 6.813864, 5.04154], [5.544526, 8.454055, 14.814073], [3.963001, 6.317588, 14.250977], [5.548412, 4.220618, 13.476648], [3.964586, 9.156597, 12.730769], [5.548648, 7.016878, 12.066912], [3.965821, 4.903282, 11.360185], [5.550502, 2.784834, 10.628513], [3.969315, 7.724234, 9.958009], [5.551136, 5.597618, 9.21991], [3.968727, 3.489562, 8.508143], [5.555386, 1.338812, 7.857652], [3.979478, 6.287816, 7.127411], [5.5508, 4.204517, 6.301114], [3.965276, 2.04003, 5.810283], [0.799326, 3.540004, 15.556545], [7.135471, 8.069585, 16.881566], [8.664708, 5.614891, 16.423797], [7.078186, 3.642946, 18.116958], [8.678949, 8.601503, 18.912484], [7.108817, 6.425488, 19.460414], [8.65342, 4.301131, 20.174652], [7.087908, 5.950578, 0.462957], [8.687591, 3.866693, 1.150939], [7.096793, 1.723025, 1.702732], [8.646772, 6.651243, 2.530083], [7.107184, 4.548568, 3.471856], [8.708471, 2.203392, 3.756694], [5.59494, 6.826349, 5.030096], [8.716496, 8.474805, 14.791272], [7.12748, 6.316636, 14.250985], [8.718577, 4.212576, 13.462032], [7.131523, 9.156069, 12.729696], [8.714652, 7.020613, 12.060904], [7.13379, 4.903357, 11.360353], [8.718997, 2.782463, 10.622266], [7.134271, 7.724036, 9.957381], [8.718691, 5.599274, 9.22437], [7.134902, 3.489893, 8.508228], [8.72427, 1.338752, 7.861489], [7.147104, 6.287837, 7.127108], [8.720867, 4.203058, 6.301307], [7.140679, 2.041517, 5.809753]]}}], "run_times": ["r²SCAN equation of state in the DFT code (1 atoms): 12 s on 16 vCPUs (Intel Xeon).", "vibrations with the learned potential PET-OMat (128 atoms): 84 s on 16 vCPUs (AMD EPYC).", "search for sites, and vibrations, with the learned potential PET-OMat, 4 runs (84 to 128 atoms): 127 to 233 s each on 16 vCPUs (AMD EPYC, Intel Xeon).", "r²SCAN relaxation, 10 runs (84 to 128 atoms): 60 to 1,454 s each on 16 vCPUs (AMD EPYC, Intel Xeon).", "search for the boundary's structure with the learned potential PET-OMat, 3 runs (84 to 108 atoms): 39 to 58 s each on 16 vCPUs (AMD EPYC, Intel Xeon).", "r²SCAN relaxation, 4 runs (96 atoms): 114 to 483 s each on 60 vCPUs (AMD EPYC, Intel Xeon)."]}